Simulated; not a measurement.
{"material": "Y in hcp Co at 650 K", "family": "solutes at the grain boundaries of liners, plugs and other chip metals", "design": {"metal": "hcp Co", "solute": "Y", "kelvin": 650}, "subject": "A solute's segregation to high-angle grain boundaries of a metal", "method": "The DFT code: r²SCAN with PAW at 420 eV and Gaussian smearing of 0.2 eV, extrapolated to none, with spin where the host is Co, and a starting spin on solutes that may keep one. One solute lies in a crystal of 96 to 128 atoms, or at one of three high-angle boundaries in a periodic bicrystal of 80 to 112. The learned potential PET-OMat (or PET-MAD, for Ti, and for O and F in Co, Mo and W) picks up to four sites at each, and DFT relaxes them. The boundaries' widths, the harmonic vibrations and the thermal expansion come from such a potential. White and Coghlan's isotherm combines the sites. Each energy is corrected, from DFT's stress, for the strain that the cell would release if the grain could swell or the boundary widen. The boundary's stiffness is the potential's.", "check_against_measurements": {"summary": "No usable free energy of one solute was found measured in any of these metals, so the checks are on others. On fourteen pairs in Cu, Ni, Al, Pt and Nb, the change between two solutes was 0.28 eV off, against 0.46 for predicting no change, and on ten in Fe it was 0.55 against 0.35, mostly since P and S were 1.1 and 0.7 eV too strong, with nearly every large change in the right direction. The measured values were about 0.6 of ours, so the error grows with the strength. Four pairs in hcp metals were checked, which is too few for a verdict. Ca and Y in Mg (−0.37 and −0.25 eV) were near the −0.32 and −0.27 that we derived from single boundaries' profiles (Mouhib 2024, whose own value from the peak is about −0.16, and Robson 2016). Co and Cr in Zr were too strong by 1.2 and 0.5 eV, against tracer diffusion's −0.07 and 0 (Corvalán Moya 2007), and the cause is unchecked. In an as-grown Ru film, which needn't be at equilibrium, one impurity that segregates in our calculation wasn't enriched at the boundaries (Wang and co-workers). Nothing checks the deepest site or the added volume, and the clean boundaries' energies, which the reports print, failed a check against hot metals, by threefold in W and Mo.", "properties": {"free energy of segregation to the boundaries": {"bar": "unchecked", "least_change_taken_as_resolved": "0.7 eV"}}, "failed": {"a clean boundary's energy": "an error in a change of 0.60 in the logarithm, against a bar of 0.30 and 0.50 for predicting no change"}}, "limits": "Three ordered boundaries stand for a polycrystal's. The sites fill independently, so solutes neither attract nor repel one another, beyond their own images 5 to 10 Å away. Whether the solute would dissolve or precipitate isn't tested. A site is set aside if the boundary rebuilds around it and stays so without the solute. In the small cell one grain can slide about 1 Å towards a solute. Such sites are kept, and their number is rough. A solute with no preference comes out near −0.05 eV, since the sites that are counted can make several monolayers. The boundaries in Ti, hcp Co and Au include twins or other boundaries of low energy, since some that are more general rebuild in the potential. r²SCAN in the DFT code gives hcp Co a fault of −75 mJ/m², against a measured 27 (Korner 1983), and magnetises Pd, which is held nonmagnetic here. The causes are unchecked. A solute with spin starts from one state in each cell, and no lower one is sought. In test cells of non-magnetic metals, of which only Cu's had a grain boundary, other starts lowered none by more than 0.13 eV, except Co in Au (0.7 eV). At the twist boundaries of Ti and hcp Co, the k-mesh lacks some of the cell's symmetry along its long axis, which the DFT code may warn of. The effect wasn't measured.", "values": [{"property": "volume that one dissolved atom adds", "value": 15.022, "unit": "Å³"}, {"property": "free energy of segregation to the boundaries", "value": -1.47, "unit": "eV"}, {"property": "segregation energy at the deepest site that was calculated", "value": -1.341, "unit": "eV"}], "free_energy_of_segregation_eV_by_kelvin": {"400": -1.423, "500": -1.442, "600": -1.46, "700": -1.48, "800": -1.499, "900": -1.519}, "report": "Co is hcp here, with a = 2.471 Å, c = 4.017 Å and a bulk modulus of 233 GPa, and is ferromagnetic, with 1.88 µB an atom.\nIn the grain, Y (in place of one Co, 12 neighbours at 2.61–2.64 Å and the next at 3.43, -0.2 µB) changes the volume by +15.02 Å³, or +141% of one Co atom's. The learned potential PET-OMat relaxed that cell, and r²SCAN relaxed it further.\nThe energy to move one Y from the grain to each site, without vibrations, so that a negative one attracts it. The learned potential PET-OMat picked and first relaxed these sites, and r²SCAN in the DFT code relaxed them further wherever its forces asked for that. A site's number names a place in that clean boundary, and is the same for every solute in this metal. Its count can take in other sites that are nearly alike.\n  (11-22) twin, clean 0.46 J/m² at 0 K:\n    -1.34 eV, counted as 19.8 sites/nm² (in place of one Co, with the grains slid, 16 neighbours at 2.51–3.27 Å and the next at 3.73, -0.2 µB)\n    -1.03 eV, counted as 19.8 sites/nm² (in place of one Co, 0.4 Å from site 1, with like sites only 2.31 Å apart, 12 neighbours at 2.58–2.90 Å and the next at 3.13, -0.2 µB)\n    -0.86 eV, counted as 9.9 sites/nm² (in place of one Co, 0.2 Å from site 3, with like sites only 2.48 Å apart, 12 neighbours at 2.63–2.76 Å and the next at 3.29, -0.2 µB)\n    Sites set aside, since the metal stayed rebuilt in the potential once the solute was gone: 2.\n  (10-13) twin, clean 0.31 J/m² at 0 K:\n    -0.99 eV, counted as 5.3 sites/nm² (in place of one Co, 0.1 Å from site 4, with like sites only 2.47 Å apart, 12 neighbours at 2.59–2.77 Å and the next at 3.36, -0.2 µB)\n    -0.46 eV, counted as 5.3 sites/nm² (in place of one Co, 0.3 Å from site 1, with like sites only 2.33 Å apart, 11 neighbours at 2.50–2.77 Å and the next at 3.21, -0.2 µB)\n    -0.40 eV, counted as 5.3 sites/nm² (in place of one Co, 0.2 Å from site 1, with like sites only 2.33 Å apart, 11 neighbours at 2.49–2.75 Å and the next at 3.25, -0.2 µB)\n  Σ7(0001) twist, clean 0.39 J/m² at 0 K:\n    -0.90 eV, counted as 16.2 sites/nm² (in place of one Co, 0.4 Å from site 1, with like sites only 2.26 Å apart, 16 neighbours at 2.45–3.12 Å and the next at 3.53, -0.2 µB)\n    Sites set aside, since the metal stayed rebuilt in the potential once the solute was gone: 2.\nTo the three boundaries together, at 650 K and a quarter of a monolayer, the free energy of segregation is -1.47 eV. It would be -1.23 without the vibrations and thermal expansion, which are the learned potential's, on the structures that it relaxed.", "cells": [{"cell": "clean grain", "dft_version": "0.2.0", "k_mesh": [7, 7, 5], "energy_eV": -492626.2541884353, "stress_GPa": [[-0.0817, 0.0, -0.0], [0.0, -0.0817, -0.0], [-0.0, -0.0, -0.3744]], "total_site_moment_bohr_magnetons": 180.86, "start_made_by": "the ideal lattice", "start_angstrom": {"symbols": ["Co", "Co", "Co", "Co", "Co", "Co", "Co", "Co", "Co", "Co", "Co", "Co", "Co", "Co", "Co", "Co", "Co", "Co", "Co", "Co", "Co", "Co", "Co", "Co", "Co", "Co", "Co", "Co", "Co", "Co", "Co", "Co", "Co", "Co", "Co", "Co", "Co", "Co", "Co", "Co", "Co", "Co", "Co", "Co", "Co", "Co", "Co", "Co", "Co", "Co", "Co", "Co", "Co", "Co", "Co", "Co", "Co", "Co", "Co", "Co", "Co", "Co", "Co", "Co", "Co", "Co", "Co", "Co", "Co", "Co", "Co", "Co", "Co", "Co", "Co", "Co", "Co", "Co", "Co", "Co", "Co", "Co", "Co", "Co", "Co", "Co", "Co", "Co", "Co", "Co", "Co", "Co", "Co", "Co", "Co", "Co"], "cell": [[9.8848, 0.0, 0.0], [-4.9424, 8.560488, 0.0], [0.0, 0.0, 12.0507]], "positions": [[0.0, 0.0, 0.0], [0.0, 1.426748, 2.00845], [0.0, 0.0, 4.0169], [0.0, 1.426748, 6.02535], [0.0, 0.0, 8.0338], [0.0, 1.426748, 10.04225], [-1.2356, 2.140122, 0.0], [-1.2356, 3.56687, 2.00845], [-1.2356, 2.140122, 4.0169], [-1.2356, 3.56687, 6.02535], [-1.2356, 2.140122, 8.0338], [-1.2356, 3.56687, 10.04225], [-2.4712, 4.280244, 0.0], [-2.4712, 5.706992, 2.00845], [-2.4712, 4.280244, 4.0169], [-2.4712, 5.706992, 6.02535], [-2.4712, 4.280244, 8.0338], [-2.4712, 5.706992, 10.04225], [-3.7068, 6.420366, 0.0], [-3.7068, 7.847114, 2.00845], [-3.7068, 6.420366, 4.0169], [-3.7068, 7.847114, 6.02535], [-3.7068, 6.420366, 8.0338], [-3.7068, 7.847114, 10.04225], [2.4712, 0.0, 0.0], [2.4712, 1.426748, 2.00845], [2.4712, 0.0, 4.0169], [2.4712, 1.426748, 6.02535], [2.4712, 0.0, 8.0338], [2.4712, 1.426748, 10.04225], [1.2356, 2.140122, 0.0], [1.2356, 3.56687, 2.00845], [1.2356, 2.140122, 4.0169], [1.2356, 3.56687, 6.02535], [1.2356, 2.140122, 8.0338], [1.2356, 3.56687, 10.04225], [0.0, 4.280244, 0.0], [0.0, 5.706992, 2.00845], [0.0, 4.280244, 4.0169], [0.0, 5.706992, 6.02535], [0.0, 4.280244, 8.0338], [0.0, 5.706992, 10.04225], [-1.2356, 6.420366, 0.0], [-1.2356, 7.847114, 2.00845], [-1.2356, 6.420366, 4.0169], [-1.2356, 7.847114, 6.02535], [-1.2356, 6.420366, 8.0338], [-1.2356, 7.847114, 10.04225], [4.9424, 0.0, 0.0], [4.9424, 1.426748, 2.00845], [4.9424, 0.0, 4.0169], [4.9424, 1.426748, 6.02535], [4.9424, 0.0, 8.0338], [4.9424, 1.426748, 10.04225], [3.7068, 2.140122, 0.0], [3.7068, 3.56687, 2.00845], [3.7068, 2.140122, 4.0169], [3.7068, 3.56687, 6.02535], [3.7068, 2.140122, 8.0338], [3.7068, 3.56687, 10.04225], [2.4712, 4.280244, 0.0], [2.4712, 5.706992, 2.00845], [2.4712, 4.280244, 4.0169], [2.4712, 5.706992, 6.02535], [2.4712, 4.280244, 8.0338], [2.4712, 5.706992, 10.04225], [1.2356, 6.420366, 0.0], [1.2356, 7.847114, 2.00845], [1.2356, 6.420366, 4.0169], [1.2356, 7.847114, 6.02535], [1.2356, 6.420366, 8.0338], [1.2356, 7.847114, 10.04225], [7.4136, 0.0, 0.0], [7.4136, 1.426748, 2.00845], [7.4136, 0.0, 4.0169], [7.4136, 1.426748, 6.02535], [7.4136, 0.0, 8.0338], [7.4136, 1.426748, 10.04225], [6.178, 2.140122, 0.0], [6.178, 3.56687, 2.00845], [6.178, 2.140122, 4.0169], [6.178, 3.56687, 6.02535], [6.178, 2.140122, 8.0338], [6.178, 3.56687, 10.04225], [4.9424, 4.280244, 0.0], [4.9424, 5.706992, 2.00845], [4.9424, 4.280244, 4.0169], [4.9424, 5.706992, 6.02535], [4.9424, 4.280244, 8.0338], [4.9424, 5.706992, 10.04225], [3.7068, 6.420366, 0.0], [3.7068, 7.847114, 2.00845], [3.7068, 6.420366, 4.0169], [3.7068, 7.847114, 6.02535], [3.7068, 6.420366, 8.0338], [3.7068, 7.847114, 10.04225]]}, "relaxed_by_dft_angstrom": {"symbols": ["Co", "Co", "Co", "Co", "Co", "Co", "Co", "Co", "Co", "Co", "Co", "Co", "Co", "Co", "Co", "Co", "Co", "Co", "Co", "Co", "Co", "Co", "Co", "Co", "Co", "Co", "Co", "Co", "Co", "Co", "Co", "Co", "Co", "Co", "Co", "Co", "Co", "Co", "Co", "Co", "Co", "Co", "Co", "Co", "Co", "Co", "Co", "Co", "Co", "Co", "Co", "Co", "Co", "Co", "Co", "Co", "Co", "Co", "Co", "Co", "Co", "Co", "Co", "Co", "Co", "Co", "Co", "Co", "Co", "Co", "Co", "Co", "Co", "Co", "Co", "Co", "Co", "Co", "Co", "Co", "Co", "Co", "Co", "Co", "Co", "Co", "Co", "Co", "Co", "Co", "Co", "Co", "Co", "Co", "Co", "Co"], "cell": [[9.8848, 0.0, 0.0], [-4.9424, 8.560488, 0.0], [0.0, 0.0, 12.0507]], "positions": [[-0.0, 0.0, -0.0], [-0.0, 1.426748, 2.00845], [-0.0, 0.0, 4.0169], [-0.0, 1.426748, 6.02535], [-0.0, 0.0, 8.0338], [-0.0, 1.426748, 10.04225], [-1.2356, 2.140122, -0.0], [-1.2356, 3.56687, 2.00845], [-1.2356, 2.140122, 4.0169], [-1.2356, 3.56687, 6.02535], [-1.2356, 2.140122, 8.0338], [-1.2356, 3.56687, 10.04225], [-2.4712, 4.280244, -0.0], [-2.4712, 5.706992, 2.00845], [-2.4712, 4.280244, 4.0169], [-2.4712, 5.706992, 6.02535], [-2.4712, 4.280244, 8.0338], [-2.4712, 5.706992, 10.04225], [-3.7068, 6.420366, -0.0], [-3.7068, 7.847114, 2.00845], [-3.7068, 6.420366, 4.0169], [-3.7068, 7.847114, 6.02535], [-3.7068, 6.420366, 8.0338], [-3.7068, 7.847114, 10.04225], [2.4712, 0.0, -0.0], [2.4712, 1.426748, 2.00845], [2.4712, 0.0, 4.0169], [2.4712, 1.426748, 6.02535], [2.4712, 0.0, 8.0338], [2.4712, 1.426748, 10.04225], [1.2356, 2.140122, -0.0], [1.2356, 3.56687, 2.00845], [1.2356, 2.140122, 4.0169], [1.2356, 3.56687, 6.02535], [1.2356, 2.140122, 8.0338], [1.2356, 3.56687, 10.04225], [-0.0, 4.280244, -0.0], [-0.0, 5.706992, 2.00845], [-0.0, 4.280244, 4.0169], [-0.0, 5.706992, 6.02535], [-0.0, 4.280244, 8.0338], [-0.0, 5.706992, 10.04225], [-1.2356, 6.420366, -0.0], [-1.2356, 7.847114, 2.00845], [-1.2356, 6.420366, 4.0169], [-1.2356, 7.847114, 6.02535], [-1.2356, 6.420366, 8.0338], [-1.2356, 7.847114, 10.04225], [4.9424, 0.0, -0.0], [4.9424, 1.426748, 2.00845], [4.9424, 0.0, 4.0169], [4.9424, 1.426748, 6.02535], [4.9424, 0.0, 8.0338], [4.9424, 1.426748, 10.04225], [3.7068, 2.140122, -0.0], [3.7068, 3.56687, 2.00845], [3.7068, 2.140122, 4.0169], [3.7068, 3.56687, 6.02535], [3.7068, 2.140122, 8.0338], [3.7068, 3.56687, 10.04225], [2.4712, 4.280244, -0.0], [2.4712, 5.706992, 2.00845], [2.4712, 4.280244, 4.0169], [2.4712, 5.706992, 6.02535], [2.4712, 4.280244, 8.0338], [2.4712, 5.706992, 10.04225], [1.2356, 6.420366, -0.0], [1.2356, 7.847114, 2.00845], [1.2356, 6.420366, 4.0169], [1.2356, 7.847114, 6.02535], [1.2356, 6.420366, 8.0338], [1.2356, 7.847114, 10.04225], [7.4136, 0.0, -0.0], [7.4136, 1.426748, 2.00845], [7.4136, 0.0, 4.0169], [7.4136, 1.426748, 6.02535], [7.4136, 0.0, 8.0338], [7.4136, 1.426748, 10.04225], [6.178, 2.140122, -0.0], [6.178, 3.56687, 2.00845], [6.178, 2.140122, 4.0169], [6.178, 3.56687, 6.02535], [6.178, 2.140122, 8.0338], [6.178, 3.56687, 10.04225], [4.9424, 4.280244, -0.0], [4.9424, 5.706992, 2.00845], [4.9424, 4.280244, 4.0169], [4.9424, 5.706992, 6.02535], [4.9424, 4.280244, 8.0338], [4.9424, 5.706992, 10.04225], [3.7068, 6.420366, -0.0], [3.7068, 7.847114, 2.00845], [3.7068, 6.420366, 4.0169], [3.7068, 7.847114, 6.02535], [3.7068, 6.420366, 8.0338], [3.7068, 7.847114, 10.04225]]}}, {"cell": "grain with one Y", "site": "in place of one Co, 12 neighbours at 2.61–2.64 Å and the next at 3.43, -0.2 µB", "energy_from_the_grain_eV": 0.0, "dft_version": "0.2.0", "k_mesh": [7, 7, 5], "energy_eV": -491352.1806807325, "stress_GPa": [[-3.3543, -0.0, -0.0], [-0.0, -3.3543, -0.0], [-0.0, -0.0, -4.1091]], "total_site_moment_bohr_magnetons": 177.48, "start_made_by": "relaxation in the learned potential PET-OMat", "start_angstrom": {"symbols": ["Y", "Co", "Co", "Co", "Co", "Co", "Co", "Co", "Co", "Co", "Co", "Co", "Co", "Co", "Co", "Co", "Co", "Co", "Co", "Co", "Co", "Co", "Co", "Co", "Co", "Co", "Co", "Co", "Co", "Co", "Co", "Co", "Co", "Co", "Co", "Co", "Co", "Co", "Co", "Co", "Co", "Co", "Co", "Co", "Co", "Co", "Co", "Co", "Co", "Co", "Co", "Co", "Co", "Co", "Co", "Co", "Co", "Co", "Co", "Co", "Co", "Co", "Co", "Co", "Co", "Co", "Co", "Co", "Co", "Co", "Co", "Co", "Co", "Co", "Co", "Co", "Co", "Co", "Co", "Co", "Co", "Co", "Co", "Co", "Co", "Co", "Co", "Co", "Co", "Co", "Co", "Co", "Co", "Co", "Co", "Co"], "cell": [[9.8848, 0.0, 0.0], [-4.9424, 8.560488, 0.0], [0.0, 0.0, 12.0507]], "positions": [[0.000944, 0.003896, 0.004883], [0.000944, 1.507482, 2.15472], [0.000944, 0.003896, 4.041261], [0.000944, 1.434671, 6.030233], [0.000944, 0.003896, 8.019205], [0.000944, 1.507482, 9.905746], [-1.286882, 2.260556, 0.004883], [-1.236083, 3.584047, 2.033564], [-1.253279, 2.153053, 4.053123], [-1.233578, 3.579282, 6.030233], [-1.253279, 2.153053, 8.007343], [-1.236083, 3.584047, 10.026902], [-2.461904, 4.288963, 0.004883], [-2.459468, 5.703012, 2.033564], [-2.473352, 4.282353, 4.030378], [-2.462342, 5.707564, 6.030233], [-2.473352, 4.282353, 8.030088], [-2.459468, 5.703012, 10.026902], [-3.631044, 6.320764, 0.004883], [-3.639312, 7.812591, 2.15472], [-3.707343, 6.403617, 4.053123], [-3.702369, 7.848997, 6.030233], [-3.707343, 6.403617, 8.007343], [-3.639312, 7.812591, 9.905746], [2.599182, -0.009144, 0.004883], [2.447337, 1.416322, 1.98942], [2.48928, 0.015506, 4.053123], [2.481239, 1.435895, 6.030233], [2.48928, 0.015506, 8.007343], [2.447337, 1.416322, 10.071046], [1.28877, 2.260556, 0.004883], [1.237971, 3.584047, 2.033564], [1.255167, 2.153053, 4.053123], [1.235466, 3.579282, 6.030233], [1.255167, 2.153053, 8.007343], [1.237971, 3.584047, 10.026902], [0.000944, 4.297518, 0.004883], [0.000944, 5.710888, 2.021343], [0.000944, 4.285793, 4.029083], [0.000944, 5.710888, 6.030233], [0.000944, 4.285793, 8.031383], [0.000944, 5.710888, 10.039123], [-1.22307, 6.417573, 0.004883], [-1.222441, 7.845606, 2.033564], [-1.233225, 6.423436, 4.029083], [-1.22782, 7.845819, 6.030233], [-1.233225, 6.423436, 8.031383], [-1.222441, 7.845606, 10.026902], [4.943344, -0.005748, 0.004883], [4.943344, 1.427873, 2.014322], [4.943344, 0.007471, 4.030378], [4.943344, 1.434439, 6.030233], [4.943344, 0.007471, 8.030088], [4.943344, 1.427873, 10.046144], [3.716638, 2.149153, 0.004883], [3.705344, 3.572152, 2.014322], [3.709407, 2.144979, 4.010698], [3.711031, 3.568869, 6.030233], [3.709407, 2.144979, 8.049768], [3.705344, 3.572152, 10.046144], [2.463792, 4.288963, 0.004883], [2.461356, 5.703012, 2.033564], [2.47524, 4.282353, 4.030378], [2.46423, 5.707564, 6.030233], [2.47524, 4.282353, 8.030088], [2.461356, 5.703012, 10.026902], [1.224958, 6.417573, 0.004883], [1.224329, 7.845606, 2.033564], [1.235113, 6.423436, 4.029083], [1.229708, 7.845819, 6.030233], [1.235113, 6.423436, 8.031383], [1.224329, 7.845606, 10.026902], [7.287506, -0.009144, 0.004883], [7.439351, 1.416322, 1.98942], [7.397408, 0.015506, 4.053123], [7.405449, 1.435895, 6.030233], [7.397408, 0.015506, 8.007343], [7.439351, 1.416322, 10.071046], [6.17005, 2.149153, 0.004883], [6.181344, 3.572152, 2.014322], [6.177281, 2.144979, 4.010698], [6.175658, 3.568869, 6.030233], [6.177281, 2.144979, 8.049768], [6.181344, 3.572152, 10.046144], [4.943344, 4.27387, 0.004883], [4.943344, 5.739533, 1.98942], [4.943344, 4.28222, 4.010698], [4.943344, 5.700386, 6.030233], [4.943344, 4.28222, 8.049768], [4.943344, 5.739533, 10.071046], [3.632932, 6.320764, 0.004883], [3.6412, 7.812591, 2.15472], [3.709231, 6.403617, 4.053123], [3.704257, 7.848997, 6.030233], [3.709231, 6.403617, 8.007343], [3.6412, 7.812591, 9.905746]]}, "relaxed_by_dft_angstrom": {"symbols": ["Y", "Co", "Co", "Co", "Co", "Co", "Co", "Co", "Co", "Co", "Co", "Co", "Co", "Co", "Co", "Co", "Co", "Co", "Co", "Co", "Co", "Co", "Co", "Co", "Co", "Co", "Co", "Co", "Co", "Co", "Co", "Co", "Co", "Co", "Co", "Co", "Co", "Co", "Co", "Co", "Co", "Co", "Co", "Co", "Co", "Co", "Co", "Co", "Co", "Co", "Co", "Co", "Co", "Co", "Co", "Co", "Co", "Co", "Co", "Co", "Co", "Co", "Co", "Co", "Co", "Co", "Co", "Co", "Co", "Co", "Co", "Co", "Co", "Co", "Co", "Co", "Co", "Co", "Co", "Co", "Co", "Co", "Co", "Co", "Co", "Co", "Co", "Co", "Co", "Co", "Co", "Co", "Co", "Co", "Co", "Co"], "cell": [[9.8848, 0.0, 0.0], [-4.9424, 8.560488, 0.0], [0.0, 0.0, 12.0507]], "positions": [[0.000944, 0.003896, 0.004883], [0.000944, 1.510613, 2.177009], [0.000944, 0.003896, 4.048156], [0.000944, 1.443339, 6.030233], [0.000944, 0.003896, 8.01231], [0.000944, 1.510613, 9.883457], [-1.288789, 2.277268, 0.004883], [-1.237677, 3.590455, 2.031337], [-1.25914, 2.154552, 4.055471], [-1.231011, 3.582252, 6.030233], [-1.25914, 2.154552, 8.004995], [-1.237677, 3.590455, 10.029129], [-2.464097, 4.287696, 0.004883], [-2.454716, 5.698428, 2.031337], [-2.474914, 4.281451, 4.038034], [-2.458486, 5.708302, 6.030233], [-2.474914, 4.281451, 8.022432], [-2.454716, 5.698428, 10.029129], [-3.617525, 6.310757, 0.004883], [-3.636601, 7.811026, 2.177009], [-3.708976, 6.397791, 4.055471], [-3.694862, 7.844663, 6.030233], [-3.708976, 6.397791, 8.004995], [-3.636601, 7.811026, 9.883457], [2.614608, -0.015848, 0.004883], [2.434291, 1.40879, 1.97461], [2.493509, 0.019833, 4.055471], [2.48205, 1.436363, 6.030233], [2.493509, 0.019833, 8.004995], [2.434291, 1.40879, 10.085856], [1.290677, 2.277268, 0.004883], [1.239565, 3.590455, 2.031337], [1.261028, 2.154552, 4.055471], [1.232899, 3.582252, 6.030233], [1.261028, 2.154552, 8.004995], [1.239565, 3.590455, 10.029129], [0.000944, 4.316102, 0.004883], [0.000944, 5.710888, 2.03906], [0.000944, 4.281439, 4.035959], [0.000944, 5.710888, 6.030233], [0.000944, 4.281439, 8.024507], [0.000944, 5.710888, 10.021406], [-1.206977, 6.408282, 0.004883], [-1.216095, 7.843783, 2.031337], [-1.236995, 6.425613, 4.035959], [-1.226531, 7.84211, 6.030233], [-1.236995, 6.425613, 8.024507], [-1.216095, 7.843783, 10.029129], [4.943344, -0.003216, 0.004883], [4.943344, 1.430119, 2.015427], [4.943344, 0.009275, 4.038034], [4.943344, 1.433341, 6.030233], [4.943344, 0.009275, 8.022432], [4.943344, 1.430119, 10.045039], [3.726331, 2.15475, 0.004883], [3.707289, 3.571029, 2.015427], [3.712793, 2.146933, 4.006022], [3.710079, 3.569418, 6.030233], [3.712793, 2.146933, 8.054444], [3.707289, 3.571029, 10.045039], [2.465985, 4.287696, 0.004883], [2.456604, 5.698428, 2.031337], [2.476802, 4.281451, 4.038034], [2.460374, 5.708302, 6.030233], [2.476802, 4.281451, 8.022432], [2.456604, 5.698428, 10.029129], [1.208865, 6.408282, 0.004883], [1.217983, 7.843783, 2.031337], [1.238883, 6.425613, 4.035959], [1.228419, 7.84211, 6.030233], [1.238883, 6.425613, 8.024507], [1.217983, 7.843783, 10.029129], [7.27208, -0.015848, 0.004883], [7.452397, 1.40879, 1.97461], [7.393179, 0.019833, 4.055471], [7.404638, 1.436363, 6.030233], [7.393179, 0.019833, 8.004995], [7.452397, 1.40879, 10.085856], [6.160357, 2.15475, 0.004883], [6.179399, 3.571029, 2.015427], [6.173895, 2.146933, 4.006022], [6.176609, 3.569418, 6.030233], [6.173895, 2.146933, 8.054444], [6.179399, 3.571029, 10.045039], [4.943344, 4.262677, 0.004883], [4.943344, 5.754597, 1.97461], [4.943344, 4.27831, 4.006022], [4.943344, 5.69945, 6.030233], [4.943344, 4.27831, 8.054444], [4.943344, 5.754597, 10.085856], [3.619413, 6.310757, 0.004883], [3.638489, 7.811026, 2.177009], [3.710864, 6.397791, 4.055471], [3.69675, 7.844663, 6.030233], [3.710864, 6.397791, 8.004995], [3.638489, 7.811026, 9.883457]]}}, {"cell": "clean (11-22) twin boundary", "dft_version": "0.2.0", "k_mesh": [5, 5, 2], "energy_eV": -410519.5424346271, "stress_GPa": [[1.3604, -0.0, -0.0], [-0.0, 0.4799, -0.1752], [-0.0, -0.1752, 0.0908]], "total_site_moment_bohr_magnetons": 152.52, "start_made_by": "relaxation in the learned potential PET-OMat", "start_angstrom": {"symbols": ["Co", "Co", "Co", "Co", "Co", "Co", "Co", "Co", "Co", "Co", "Co", "Co", "Co", "Co", "Co", "Co", "Co", "Co", "Co", "Co", "Co", "Co", "Co", "Co", "Co", "Co", "Co", "Co", "Co", "Co", "Co", "Co", "Co", "Co", "Co", "Co", "Co", "Co", "Co", "Co", "Co", "Co", "Co", "Co", "Co", "Co", "Co", "Co", "Co", "Co", "Co", "Co", "Co", "Co", "Co", "Co", "Co", "Co", "Co", "Co", "Co", "Co", "Co", "Co", "Co", "Co", "Co", "Co", "Co", "Co", "Co", "Co", "Co", "Co", "Co", "Co", "Co", "Co", "Co", "Co"], "cell": [[4.280244, 4.716176, -0.0], [-4.280244, 4.716176, -0.0], [0.0, 0.786029, 21.322806]], "positions": [[0.723944, 2.575243, 16.57412], [1.429356, 4.933331, 16.57412], [-1.423323, 6.639956, 17.659697], [-0.703622, 8.998044, 17.659697], [-3.556902, 5.983425, 18.693677], [1.429957, 3.625337, 18.693677], [2.86173, 5.321001, 19.757704], [-0.70843, 7.679089, 19.757704], [0.722395, 4.665199, 20.803039], [-2.849339, 7.023287, 20.803039], [2.862517, 3.218918, 0.538792], [-0.709217, 5.577006, 0.538792], [0.721608, 2.563116, 1.584127], [-2.848552, 4.921204, 1.584127], [-1.41678, 6.616868, 2.648154], [3.570079, 4.25878, 2.648154], [0.716799, 1.244161, 3.682134], [1.4365, 3.602249, 3.682134], [-1.416178, 5.308874, 4.767712], [-0.710766, 7.666962, 4.767712], [3.580911, 5.60091, 15.579038], [-1.427612, 7.958998, 15.579038], [0.703545, 3.863299, 14.423604], [-2.830489, 6.221387, 14.423604], [-1.425213, 7.945922, 13.262714], [-0.701731, 5.587834, 13.262714], [0.724181, 2.568097, 12.275909], [1.429119, 4.926185, 12.275909], [-1.421159, 6.626844, 11.177672], [-0.705785, 8.984932, 11.177672], [0.718963, 1.257273, 10.164159], [1.434337, 3.615361, 10.164159], [-1.415941, 5.31602, 9.065922], [-0.711003, 7.674108, 9.065922], [0.714909, 4.65437, 8.079118], [1.438391, 2.296283, 8.079118], [2.843667, 4.020818, 6.918227], [-0.690367, 6.378906, 6.918227], [1.440789, 2.283207, 5.762793], [-3.567734, 4.641295, 5.762793], [0.723944, 7.291419, 16.57412], [-2.850888, 4.933331, 16.57412], [2.856921, 6.639956, 17.659697], [-0.703622, 4.281868, 17.659697], [0.723342, 5.983425, 18.693677], [1.429957, 8.341513, 18.693677], [-1.418514, 5.321001, 19.757704], [-0.70843, 2.962913, 19.757704], [0.722395, 9.381375, 20.803039], [1.430905, 7.023287, 20.803039], [-1.417727, 3.218918, 0.538792], [-0.709217, 0.86083, 0.538792], [0.721608, 7.279292, 1.584127], [1.431692, 4.921204, 1.584127], [-1.41678, 1.900692, 2.648154], [-0.710165, 4.25878, 2.648154], [0.716799, 5.960337, 3.682134], [-2.843743, 3.602249, 3.682134], [2.864065, 5.308874, 4.767712], [-0.710766, 2.950786, 4.767712], [-0.699333, 5.60091, 15.579038], [-1.427612, 3.242822, 15.579038], [0.703545, 8.579475, 14.423604], [1.449755, 6.221387, 14.423604], [-1.425213, 3.229747, 13.262714], [3.578513, 5.587834, 13.262714], [0.724181, 7.284273, 12.275909], [-2.851125, 4.926185, 12.275909], [2.859085, 6.626844, 11.177672], [-0.705785, 4.268756, 11.177672], [0.718963, 5.973449, 10.164159], [-2.845907, 3.615361, 10.164159], [2.864303, 5.31602, 9.065922], [-0.711003, 2.957932, 9.065922], [-3.565335, 4.65437, 8.079118], [1.438391, 7.012458, 8.079118], [-1.436577, 4.020818, 6.918227], [-0.690367, 1.66273, 6.918227], [1.440789, 6.999383, 5.762793], [0.71251, 4.641295, 5.762793]]}, "relaxed_by_dft_angstrom": {"symbols": ["Co", "Co", "Co", "Co", "Co", "Co", "Co", "Co", "Co", "Co", "Co", "Co", "Co", "Co", "Co", "Co", "Co", "Co", "Co", "Co", "Co", "Co", "Co", "Co", "Co", "Co", "Co", "Co", "Co", "Co", "Co", "Co", "Co", "Co", "Co", "Co", "Co", "Co", "Co", "Co", "Co", "Co", "Co", "Co", "Co", "Co", "Co", "Co", "Co", "Co", "Co", "Co", "Co", "Co", "Co", "Co", "Co", "Co", "Co", "Co", "Co", "Co", "Co", "Co", "Co", "Co", "Co", "Co", "Co", "Co", "Co", "Co", "Co", "Co", "Co", "Co", "Co", "Co", "Co", "Co"], "cell": [[4.280244, 4.716176, 0.0], [-4.280244, 4.716176, 0.0], [0.0, 0.786029, 21.322806]], "positions": [[0.732962, 2.529974, 16.562484], [1.420337, 4.888062, 16.562484], [-1.426936, 6.599823, 17.658093], [-0.700009, 8.957911, 17.658093], [-3.56011, 5.962594, 18.68955], [1.433165, 3.604506, 18.68955], [2.861705, 5.31477, 19.758347], [-0.708406, 7.672858, 19.758347], [0.724321, 4.660887, 20.80102], [-2.851266, 7.018975, 20.80102], [2.864443, 3.22323, 0.540811], [-0.711144, 5.581318, 0.540811], [0.721583, 2.569347, 1.583484], [-2.848528, 4.927435, 1.583484], [-1.419988, 6.637699, 2.652281], [3.573287, 4.279611, 2.652281], [0.713186, 1.284294, 3.683738], [1.440113, 3.642382, 3.683738], [-1.40716, 5.354143, 4.779347], [-0.719785, 7.712231, 4.779347], [3.563577, 5.572901, 15.574572], [-1.410278, 7.930989, 15.574572], [0.697778, 3.814383, 14.421093], [-2.824722, 6.172471, 14.421093], [-1.410593, 7.943969, 13.262418], [-0.716351, 5.585881, 13.262418], [0.733114, 2.537089, 12.284213], [1.420186, 4.895177, 12.284213], [-1.429402, 6.611504, 11.176826], [-0.697543, 8.969592, 11.176826], [0.71072, 1.272613, 10.165005], [1.442579, 3.630701, 10.165005], [-1.407008, 5.347028, 9.057618], [-0.719936, 7.705116, 9.057618], [0.729529, 4.656324, 8.079413], [1.423771, 2.298236, 8.079413], [2.8379, 4.069734, 6.920738], [-0.6846, 6.427822, 6.920738], [1.423455, 2.311216, 5.76726], [-3.5504, 4.669304, 5.76726], [0.732962, 7.24615, 16.562484], [-2.859907, 4.888062, 16.562484], [2.853308, 6.599823, 17.658093], [-0.700009, 4.241735, 17.658093], [0.720134, 5.962594, 18.68955], [1.433165, 8.320682, 18.68955], [-1.418539, 5.31477, 19.758347], [-0.708406, 2.956682, 19.758347], [0.724321, 9.377063, 20.80102], [1.428978, 7.018975, 20.80102], [-1.415801, 3.22323, 0.540811], [-0.711144, 0.865142, 0.540811], [0.721583, 7.285523, 1.583484], [1.431716, 4.927435, 1.583484], [-1.419988, 1.921523, 2.652281], [-0.706957, 4.279611, 2.652281], [0.713186, 6.00047, 3.683738], [-2.840131, 3.642382, 3.683738], [2.873084, 5.354143, 4.779347], [-0.719785, 2.996055, 4.779347], [-0.716667, 5.572901, 15.574572], [-1.410278, 3.214813, 15.574572], [0.697778, 8.530559, 14.421093], [1.455522, 6.172471, 14.421093], [-1.410593, 3.227793, 13.262418], [3.563893, 5.585881, 13.262418], [0.733114, 7.253265, 12.284213], [-2.860058, 4.895177, 12.284213], [2.850842, 6.611504, 11.176826], [-0.697543, 4.253416, 11.176826], [0.71072, 5.988789, 10.165005], [-2.837665, 3.630701, 10.165005], [2.873236, 5.347028, 9.057618], [-0.719936, 2.98894, 9.057618], [-3.550715, 4.656324, 8.079413], [1.423771, 7.014412, 8.079413], [-1.442344, 4.069734, 6.920738], [-0.6846, 1.711646, 6.920738], [1.423455, 7.027392, 5.76726], [0.729844, 4.669304, 5.76726]]}}, {"cell": "(11-22) twin boundary with one Y", "site": "in place of one Co, with the grains slid, 16 neighbours at 2.51–3.27 Å and the next at 3.73, -0.2 µB", "energy_from_the_grain_eV": -1.341, "dft_version": "0.2.0", "k_mesh": [5, 5, 2], "energy_eV": -409246.5249642108, "stress_GPa": [[-1.0948, -0.2872, 0.3817], [-0.2872, -6.7081, -1.3274], [0.3817, -1.3274, -6.8222]], "total_site_moment_bohr_magnetons": 150.79, "start_made_by": "relaxation in the learned potential PET-OMat", "start_angstrom": {"symbols": ["Co", "Co", "Co", "Co", "Co", "Co", "Co", "Co", "Co", "Co", "Co", "Co", "Co", "Co", "Co", "Co", "Co", "Co", "Co", "Co", "Co", "Co", "Co", "Co", "Co", "Co", "Co", "Co", "Co", "Co", "Co", "Co", "Co", "Co", "Co", "Co", "Co", "Co", "Co", "Co", "Co", "Co", "Co", "Co", "Co", "Co", "Co", "Co", "Co", "Co", "Co", "Co", "Co", "Co", "Co", "Co", "Co", "Co", "Co", "Co", "Co", "Co", "Co", "Co", "Co", "Co", "Co", "Co", "Co", "Co", "Co", "Co", "Y", "Co", "Co", "Co", "Co", "Co", "Co", "Co"], "cell": [[4.280244, 4.716176, 0.0], [-4.280244, 4.716176, 0.0], [0.0, 0.786029, 21.322806]], "positions": [[0.734342, 2.497886, 16.597599], [1.425792, 4.861198, 16.597564], [-1.420469, 6.552547, 17.689279], [-0.69017, 8.9148, 17.688657], [-3.55256, 5.916356, 18.706369], [1.445687, 3.559594, 18.702859], [2.871075, 5.262487, 19.766484], [-0.693306, 7.62234, 19.763315], [0.736259, 4.603891, 20.797216], [-2.833394, 6.964574, 20.795407], [2.879819, 3.163317, 0.525606], [-0.69114, 5.522385, 0.52033], [0.739785, 2.505649, 1.560973], [-2.828008, 4.862814, 1.556854], [-1.401185, 6.567974, 2.611347], [3.598448, 4.211593, 2.613392], [0.738987, 1.210367, 3.644437], [1.469807, 3.566916, 3.649673], [-1.378182, 5.284237, 4.722427], [-0.687839, 7.624194, 4.705711], [3.557878, 5.528883, 15.623192], [-1.404358, 7.88794, 15.635435], [0.702365, 3.852499, 14.481394], [-2.824815, 6.19581, 14.476352], [-1.428356, 8.043497, 13.352209], [-0.702747, 5.697716, 13.318684], [0.715679, 2.633551, 12.379663], [1.422933, 4.994093, 12.308817], [-1.449381, 6.741744, 11.265204], [-0.688223, 9.026007, 11.335344], [0.76967, 1.40032, 10.275792], [1.345983, 3.676199, 10.280352], [-1.452195, 5.466195, 9.136791], [-0.749554, 7.664648, 9.09392], [0.582769, 4.778449, 8.04053], [1.363226, 2.526548, 8.097586], [2.909506, 3.982795, 6.754201], [-0.763373, 6.390117, 6.882179], [1.451242, 2.219285, 5.72211], [-3.525875, 4.557593, 5.679688], [0.734941, 7.212768, 16.596107], [-2.853139, 4.856956, 16.595897], [2.859703, 6.553836, 17.690939], [-0.691185, 4.198887, 17.684703], [0.726638, 5.916438, 18.706771], [1.445951, 8.27524, 18.702925], [-1.409197, 5.262028, 19.765279], [-0.69267, 2.906518, 19.763142], [0.736684, 9.320076, 20.796656], [1.447097, 6.963595, 20.794586], [-1.402178, 3.162034, 0.524775], [-0.68952, 0.806353, 0.521888], [0.737242, 7.216374, 1.558374], [1.456396, 4.861451, 1.555751], [-1.399559, 1.850127, 2.60776], [-0.681546, 4.218443, 2.602859], [0.736122, 5.912598, 3.642866], [-2.810528, 3.558954, 3.633342], [2.899147, 5.289745, 4.715266], [-0.696797, 2.95011, 4.686086], [-0.724387, 5.531228, 15.614246], [-1.401699, 3.166886, 15.628629], [0.690465, 8.558143, 14.478543], [1.456173, 6.200254, 14.469082], [-1.418924, 3.358947, 13.346215], [3.561541, 5.695721, 13.330378], [0.739753, 7.345922, 12.351199], [-2.871011, 4.983501, 12.347123], [2.837801, 6.785853, 11.313751], [-0.740304, 4.372759, 11.247505], [0.626671, 6.112794, 10.259423], [-2.908447, 3.738129, 10.165372], [2.882821, 5.443957, 8.982887], [-0.760385, 3.223666, 9.090099], [-3.326036, 4.896242, 7.924402], [1.225601, 7.299563, 7.960891], [-1.409751, 4.021304, 6.850968], [-0.597612, 1.772913, 6.727033], [1.443885, 6.910713, 5.722108], [0.767177, 4.582255, 5.754267]]}, "relaxed_by_dft_angstrom": {"symbols": ["Co", "Co", "Co", "Co", "Co", "Co", "Co", "Co", "Co", "Co", "Co", "Co", "Co", "Co", "Co", "Co", "Co", "Co", "Co", "Co", "Co", "Co", "Co", "Co", "Co", "Co", "Co", "Co", "Co", "Co", "Co", "Co", "Co", "Co", "Co", "Co", "Co", "Co", "Co", "Co", "Co", "Co", "Co", "Co", "Co", "Co", "Co", "Co", "Co", "Co", "Co", "Co", "Co", "Co", "Co", "Co", "Co", "Co", "Co", "Co", "Co", "Co", "Co", "Co", "Co", "Co", "Co", "Co", "Co", "Co", "Co", "Co", "Y", "Co", "Co", "Co", "Co", "Co", "Co", "Co"], "cell": [[4.280244, 4.716176, 0.0], [-4.280244, 4.716176, 0.0], [0.0, 0.786029, 21.322806]], "positions": [[0.688906, 2.278277, 16.675428], [1.418876, 4.654121, 16.669431], [-1.448061, 6.355109, 17.698214], [-0.715679, 8.727817, 17.685322], [-3.579386, 5.686398, 18.742805], [1.427983, 3.356777, 18.733608], [2.850338, 5.018855, 19.760712], [-0.698776, 7.413686, 19.756748], [0.717915, 4.37086, 20.807101], [-2.829897, 6.756778, 20.79292], [2.863572, 2.921519, 0.515265], [-0.683755, 5.327722, 0.502675], [0.739028, 2.249191, 1.556493], [-2.806812, 4.668891, 1.54477], [-1.391256, 6.329892, 2.613967], [3.643292, 3.984143, 2.555046], [0.757999, 0.92558, 3.682418], [1.485126, 3.338442, 3.555862], [-1.318121, 5.032658, 4.695281], [-0.533659, 7.4054, 4.668901], [3.518521, 5.30166, 15.609046], [-1.430138, 7.64621, 15.608416], [0.720924, 3.674767, 14.625482], [-2.924828, 6.036657, 14.598758], [-1.395638, 8.881198, 13.499935], [-0.812629, 6.508925, 13.504829], [0.856411, 3.153584, 12.399539], [1.192298, 5.510646, 12.352737], [-1.266916, 7.374106, 11.383406], [-0.964668, 9.707205, 11.318996], [1.048069, 1.870081, 10.199833], [1.016244, 4.206053, 10.217417], [-1.121867, 5.916279, 9.173971], [-1.212777, 8.123057, 9.144834], [0.735805, 5.010134, 7.977371], [1.121369, 2.754167, 7.849032], [3.008746, 3.874356, 6.750287], [-0.83561, 6.218571, 6.820113], [1.632403, 2.120062, 5.564282], [-3.312642, 4.185396, 5.755485], [0.690254, 6.995585, 16.673053], [-2.863844, 4.654098, 16.667118], [2.835232, 6.352695, 17.696913], [-0.716881, 4.01049, 17.687044], [0.70093, 5.689257, 18.739872], [1.43019, 8.075276, 18.731099], [-1.428265, 5.026443, 19.765017], [-0.701394, 2.697065, 19.758428], [0.721499, 9.082689, 20.809847], [1.453036, 6.753592, 20.788627], [-1.408814, 2.929796, 0.515728], [-0.677141, 0.590338, 0.487171], [0.743678, 6.974572, 1.542358], [1.474983, 4.66512, 1.529806], [-1.375046, 1.596088, 2.557245], [-0.653048, 4.033973, 2.548723], [0.779181, 5.685851, 3.622358], [-2.769154, 3.324523, 3.606681], [2.886291, 4.940533, 4.586177], [-0.68344, 2.739625, 4.546967], [-0.76068, 5.302593, 15.618903], [-1.433582, 2.930408, 15.611891], [0.729331, 8.399714, 14.612648], [1.342909, 6.039229, 14.599705], [-1.387374, 4.161275, 13.508401], [3.44637, 6.515236, 13.489383], [0.884676, 7.87584, 12.383015], [-3.135218, 5.511995, 12.363402], [3.008408, 7.354854, 11.325864], [-0.999251, 5.000223, 11.371591], [0.885163, 6.612455, 10.229387], [-3.209349, 4.221362, 10.139533], [3.097415, 5.931445, 8.710434], [-1.078639, 3.678578, 9.177354], [-2.85418, 5.110507, 7.850125], [0.812563, 7.588959, 7.945984], [-1.170436, 3.610126, 6.814401], [-0.318776, 1.364049, 6.278706], [1.57475, 6.578599, 5.891908], [0.790002, 4.352003, 5.715434]]}}, {"cell": "(11-22) twin boundary with one Y", "site": "in place of one Co, 0.4 Å from site 1, with like sites only 2.31 Å apart, 12 neighbours at 2.58–2.90 Å and the next at 3.13, -0.2 µB", "energy_from_the_grain_eV": -1.028, "dft_version": "0.2.0", "k_mesh": [5, 5, 2], "energy_eV": -409246.452830611, "stress_GPa": [[-2.8305, 0.0355, 0.3442], [0.0355, -4.3839, -0.2925], [0.3442, -0.2925, -4.5926]], "total_site_moment_bohr_magnetons": 149.46, "start_made_by": "relaxation in the learned potential PET-OMat", "start_angstrom": {"symbols": ["Co", "Co", "Co", "Co", "Co", "Co", "Co", "Co", "Co", "Co", "Co", "Co", "Co", "Co", "Co", "Co", "Co", "Co", "Co", "Co", "Co", "Co", "Co", "Co", "Co", "Co", "Co", "Co", "Co", "Co", "Co", "Co", "Co", "Co", "Co", "Co", "Co", "Co", "Co", "Co", "Co", "Co", "Co", "Co", "Co", "Co", "Co", "Co", "Co", "Co", "Co", "Co", "Co", "Co", "Co", "Co", "Co", "Co", "Co", "Co", "Co", "Co", "Co", "Co", "Co", "Co", "Co", "Co", "Co", "Co", "Co", "Co", "Co", "Co", "Co", "Y", "Co", "Co", "Co", "Co"], "cell": [[4.280244, 4.716176, 0.0], [-4.280244, 4.716176, 0.0], [0.0, 0.786029, 21.322806]], "positions": [[0.722942, 2.552995, 16.591632], [1.414736, 4.912887, 16.588166], [-1.4349, 6.630189, 17.673937], [-0.699503, 8.990488, 17.670878], [-3.564302, 5.993782, 18.696097], [1.436718, 3.637551, 18.692461], [2.861356, 5.347341, 19.755486], [-0.700179, 7.708501, 19.750329], [0.725867, 4.693694, 20.784764], [-2.84017, 7.060714, 20.781985], [2.874385, 3.258974, 0.514899], [-0.695042, 5.621058, 0.51041], [0.734741, 2.608608, 1.559081], [-2.83029, 4.983972, 1.538374], [-1.401237, 6.688018, 2.609816], [3.599102, 4.326085, 2.610167], [0.744894, 1.336432, 3.661823], [1.48678, 3.700775, 3.638707], [-1.393441, 5.396335, 4.688282], [-0.676927, 7.74601, 4.760847], [3.559145, 5.60735, 15.610742], [-1.427481, 7.963686, 15.612294], [0.681354, 3.795766, 14.470539], [-2.838787, 6.157643, 14.470436], [-1.42357, 7.869112, 13.31873], [-0.738448, 5.513762, 13.318112], [0.707409, 2.47741, 12.351594], [1.403989, 4.833146, 12.365172], [-1.442894, 6.535057, 11.246989], [-0.710365, 8.912226, 11.27517], [0.719881, 1.215857, 10.259233], [1.418857, 3.578682, 10.254559], [-1.367636, 5.236668, 9.075226], [-0.817005, 7.667094, 9.200484], [0.70913, 4.392077, 8.07763], [1.480734, 2.238618, 8.149088], [2.897948, 4.093603, 6.95786], [-0.927688, 6.346291, 6.82088], [1.425834, 2.441386, 5.738419], [-3.455087, 4.675262, 5.784787], [0.723508, 7.270325, 16.590913], [-2.864999, 4.912303, 16.587758], [2.844478, 6.6304, 17.673356], [-0.700034, 4.273189, 17.669278], [0.715791, 5.992173, 18.695668], [1.436334, 8.353903, 18.692742], [-1.419197, 5.348129, 19.75434], [-0.701312, 2.991494, 19.749841], [0.728483, 9.415553, 20.784561], [1.440342, 7.055712, 20.777915], [-1.409116, 3.257022, 0.516238], [-0.695251, 0.907963, 0.515062], [0.735919, 7.325694, 1.536122], [1.457517, 4.963768, 1.529275], [-1.402818, 1.951006, 2.622329], [-0.683183, 4.314621, 2.584783], [0.718708, 6.011699, 3.580782], [-2.824878, 3.719665, 3.584555], [2.957341, 5.354005, 4.76092], [-0.655585, 3.073206, 4.693764], [-0.721558, 5.608741, 15.609974], [-1.427535, 3.24692, 15.60723], [0.6795, 8.5151, 14.467485], [1.438421, 6.158273, 14.468991], [-1.424576, 3.15533, 13.313056], [3.535667, 5.528938, 13.320237], [0.715005, 7.192602, 12.35069], [-2.878507, 4.838424, 12.361343], [2.818512, 6.549422, 11.216395], [-0.730916, 4.178831, 11.241847], [0.679506, 5.875273, 10.292131], [-2.862706, 3.616731, 10.276287], [2.898297, 5.213389, 9.176638], [-0.675874, 2.882882, 9.158708], [-3.579143, 4.789242, 8.12687], [1.299571, 6.93356, 7.909705], [-1.325189, 4.066127, 6.815186], [-0.538619, 1.750094, 6.818932], [1.520593, 7.077769, 5.458458], [0.779684, 4.787702, 5.738586]]}, "relaxed_by_dft_angstrom": {"symbols": ["Co", "Co", "Co", "Co", "Co", "Co", "Co", "Co", "Co", "Co", "Co", "Co", "Co", "Co", "Co", "Co", "Co", "Co", "Co", "Co", "Co", "Co", "Co", "Co", "Co", "Co", "Co", "Co", "Co", "Co", "Co", "Co", "Co", "Co", "Co", "Co", "Co", "Co", "Co", "Co", "Co", "Co", "Co", "Co", "Co", "Co", "Co", "Co", "Co", "Co", "Co", "Co", "Co", "Co", "Co", "Co", "Co", "Co", "Co", "Co", "Co", "Co", "Co", "Co", "Co", "Co", "Co", "Co", "Co", "Co", "Co", "Co", "Co", "Co", "Co", "Y", "Co", "Co", "Co", "Co"], "cell": [[4.280244, 4.716176, 0.0], [-4.280244, 4.716176, 0.0], [0.0, 0.786029, 21.322806]], "positions": [[0.702254, 2.586076, 16.597675], [1.389987, 4.94738, 16.587989], [-1.458866, 6.655772, 17.674075], [-0.717125, 9.033752, 17.669263], [-3.586787, 6.026812, 18.699892], [1.42797, 3.687967, 18.693122], [2.845378, 5.368637, 19.760738], [-0.708741, 7.749481, 19.740869], [0.706175, 4.703294, 20.782931], [-2.846121, 7.10714, 20.774704], [2.865412, 3.272023, 0.502088], [-0.687572, 5.668029, 0.491022], [0.721614, 2.631355, 1.580749], [-2.82028, 5.051535, 1.515393], [-1.390184, 6.71399, 2.583027], [3.625793, 4.356901, 2.600739], [0.788402, 1.352811, 3.688032], [1.589425, 3.719994, 3.635912], [-1.388733, 5.399974, 4.662374], [-0.579096, 7.640769, 4.868225], [3.530786, 5.672428, 15.604679], [-1.449221, 8.022368, 15.618633], [0.650076, 3.788928, 14.475954], [-2.860215, 6.15983, 14.475989], [-1.444481, 7.822212, 13.332839], [-0.754716, 5.494236, 13.320246], [0.701227, 2.46105, 12.359496], [1.389749, 4.831405, 12.382441], [-1.437417, 6.528806, 11.245767], [-0.731139, 8.903254, 11.279733], [0.717975, 1.171228, 10.304752], [1.37991, 3.575954, 10.291166], [-1.317616, 5.166231, 9.134066], [-0.880279, 7.651633, 9.194868], [0.794485, 4.374696, 8.069051], [1.379266, 2.225604, 8.23107], [2.976901, 3.990684, 6.973441], [-1.226514, 6.108991, 6.907729], [1.36581, 2.575591, 5.819809], [-3.317744, 4.633647, 5.810697], [0.70037, 7.297886, 16.59877], [-2.894765, 4.95183, 16.59113], [2.821726, 6.652616, 17.678852], [-0.716666, 4.31453, 17.675274], [0.692782, 6.017896, 18.693854], [1.424327, 8.404495, 18.694964], [-1.437204, 5.374512, 19.755396], [-0.712276, 3.03411, 19.745882], [0.715161, 9.432524, 20.781282], [1.436275, 7.084627, 20.757351], [-1.423723, 3.258286, 0.511979], [-0.689966, 0.956663, 0.505904], [0.742955, 7.338619, 1.517243], [1.482422, 4.999446, 1.514041], [-1.40499, 1.949518, 2.66129], [-0.675981, 4.348059, 2.521575], [0.707791, 5.96692, 3.536617], [-2.832132, 3.772481, 3.520112], [3.075183, 5.235745, 4.792042], [-0.525305, 3.144457, 4.569057], [-0.746915, 5.660874, 15.61366], [-1.454825, 3.306124, 15.631199], [0.656824, 8.507532, 14.474992], [1.414535, 6.158049, 14.474885], [-1.435072, 3.084766, 13.349122], [3.537061, 5.485368, 13.314817], [0.697437, 7.189073, 12.362474], [-2.875954, 4.808131, 12.369714], [2.806938, 6.534071, 11.241864], [-0.75235, 4.160678, 11.28606], [0.698621, 5.853298, 10.290159], [-2.905103, 3.558099, 10.251638], [2.900806, 5.224132, 9.170615], [-0.733375, 2.841591, 9.17974], [-3.480235, 4.747901, 8.162168], [1.175311, 6.912739, 7.756397], [-1.123543, 3.852511, 6.783859], [-0.543736, 1.581295, 6.847626], [1.759931, 7.089531, 5.245876], [0.794944, 4.908833, 5.694315]]}}, {"cell": "(11-22) twin boundary with one Y", "site": "in place of one Co, 0.2 Å from site 3, with like sites only 2.48 Å apart, 12 neighbours at 2.63–2.76 Å and the next at 3.29, -0.2 µB", "energy_from_the_grain_eV": -0.856, "dft_version": "0.2.0", "k_mesh": [5, 5, 2], "energy_eV": -409246.3084759218, "stress_GPa": [[-2.8345, -0.5023, 0.0064], [-0.5023, -3.3619, 0.0155], [0.0064, 0.0155, -4.2602]], "total_site_moment_bohr_magnetons": 149.0, "start_made_by": "relaxation in the learned potential PET-OMat", "start_angstrom": {"symbols": ["Co", "Co", "Co", "Co", "Co", "Co", "Co", "Co", "Co", "Co", "Co", "Co", "Co", "Co", "Co", "Co", "Co", "Co", "Co", "Co", "Co", "Co", "Co", "Co", "Co", "Co", "Co", "Co", "Co", "Co", "Co", "Co", "Co", "Co", "Co", "Co", "Co", "Co", "Co", "Co", "Co", "Co", "Co", "Co", "Co", "Co", "Co", "Co", "Co", "Co", "Co", "Co", "Co", "Co", "Co", "Co", "Co", "Co", "Co", "Co", "Co", "Co", "Co", "Y", "Co", "Co", "Co", "Co", "Co", "Co", "Co", "Co", "Co", "Co", "Co", "Co", "Co", "Co", "Co", "Co"], "cell": [[4.280244, 4.716176, 0.0], [-4.280244, 4.716176, 0.0], [0.0, 0.786029, 21.322806]], "positions": [[0.778468, 2.540861, 16.641685], [1.423544, 4.830991, 16.741668], [-1.420091, 6.613147, 17.725008], [-0.703372, 8.970952, 17.729283], [-3.567711, 5.96983, 18.748703], [1.435464, 3.597626, 18.780143], [2.854918, 5.329527, 19.804996], [-0.705439, 7.683174, 19.814639], [0.71316, 4.665717, 20.849123], [-2.854053, 7.019859, 20.850996], [2.854193, 3.230828, 0.571816], [-0.714648, 5.587938, 0.576463], [0.711465, 2.573556, 1.607679], [-2.851358, 4.931431, 1.609035], [-1.430408, 6.642343, 2.666669], [3.569108, 4.283952, 2.665653], [0.702108, 1.287575, 3.687928], [1.43664, 3.646477, 3.686015], [-1.41678, 5.357473, 4.774346], [-0.723754, 7.717284, 4.773922], [3.738756, 5.569725, 15.670041], [-1.376285, 7.977255, 15.588841], [0.556438, 3.526769, 14.42626], [-2.726732, 6.142761, 14.424159], [-1.373931, 7.989032, 13.261463], [-0.784141, 5.58426, 13.18471], [0.780379, 2.545953, 12.217301], [1.425005, 4.835314, 12.118546], [-1.421981, 6.622652, 11.121595], [-0.700307, 8.979723, 11.116415], [0.702524, 1.27772, 10.118467], [1.445628, 3.620549, 10.083844], [-1.410672, 5.358918, 9.016613], [-0.717673, 7.713854, 9.011707], [0.719135, 4.657483, 8.042044], [1.420681, 2.292408, 8.038827], [2.827319, 4.075186, 6.900033], [-0.68817, 6.43202, 6.893631], [1.419614, 2.315099, 5.746999], [-3.558726, 4.671259, 5.75219], [0.698836, 7.301974, 16.694765], [-2.82842, 4.877212, 16.652805], [2.847759, 6.604932, 17.664057], [-0.688951, 4.243372, 17.749251], [0.720902, 5.97896, 18.762903], [1.440914, 8.328456, 18.768914], [-1.423734, 5.32874, 19.810842], [-0.715448, 2.95381, 19.80662], [0.715799, 9.385283, 20.845975], [1.426555, 7.02321, 20.85319], [-1.424911, 3.228571, 0.57251], [-0.714158, 0.870157, 0.574766], [0.710775, 7.291864, 1.608015], [1.428247, 4.931928, 1.608644], [-1.430293, 1.926109, 2.666031], [-0.710853, 4.283525, 2.665745], [0.702159, 6.004171, 3.686525], [-2.84352, 3.646949, 3.686617], [2.864228, 5.35681, 4.774497], [-0.72399, 3.000603, 4.773847], [-0.787993, 5.573167, 15.664251], [-1.375534, 3.292357, 15.66629], [0.754454, 8.621708, 14.427354], [1.532062, 6.013091, 14.42808], [-1.376153, 3.305042, 13.179922], [3.73743, 5.582829, 13.177279], [0.699166, 7.306925, 12.164558], [-2.827469, 4.882277, 12.203956], [2.845283, 6.615418, 11.182019], [-0.684543, 4.253095, 11.096413], [0.713243, 6.002448, 10.102813], [-2.828766, 3.635618, 10.095634], [2.867107, 5.360116, 9.021581], [-0.726901, 2.984642, 9.018577], [-3.558819, 4.663013, 8.046333], [1.418821, 7.015854, 8.035687], [-1.451428, 4.073402, 6.898377], [-0.687988, 1.714568, 6.895247], [1.42006, 7.029515, 5.745335], [0.720799, 4.672092, 5.749344]]}, "relaxed_by_dft_angstrom": {"symbols": ["Co", "Co", "Co", "Co", "Co", "Co", "Co", "Co", "Co", "Co", "Co", "Co", "Co", "Co", "Co", "Co", "Co", "Co", "Co", "Co", "Co", "Co", "Co", "Co", "Co", "Co", "Co", "Co", "Co", "Co", "Co", "Co", "Co", "Co", "Co", "Co", "Co", "Co", "Co", "Co", "Co", "Co", "Co", "Co", "Co", "Co", "Co", "Co", "Co", "Co", "Co", "Co", "Co", "Co", "Co", "Co", "Co", "Co", "Co", "Co", "Co", "Co", "Co", "Y", "Co", "Co", "Co", "Co", "Co", "Co", "Co", "Co", "Co", "Co", "Co", "Co", "Co", "Co", "Co", "Co"], "cell": [[4.280244, 4.716176, 0.0], [-4.280244, 4.716176, 0.0], [0.0, 0.786029, 21.322806]], "positions": [[0.797088, 2.542394, 16.669619], [1.436604, 4.814036, 16.770804], [-1.403904, 6.596244, 17.743091], [-0.704062, 8.95768, 17.749204], [-3.572988, 5.964185, 18.752775], [1.441171, 3.583247, 18.806003], [2.851498, 5.333057, 19.812412], [-0.704788, 7.663846, 19.825028], [0.704182, 4.66447, 20.856254], [-2.856023, 7.005915, 20.864291], [2.841186, 3.229862, 0.576648], [-0.716055, 5.590111, 0.590855], [0.699249, 2.578206, 1.612791], [-2.853847, 4.93183, 1.614135], [-1.445708, 6.644983, 2.670499], [3.565896, 4.279823, 2.666064], [0.68667, 1.295585, 3.689421], [1.43175, 3.655388, 3.689559], [-1.429959, 5.367707, 4.774938], [-0.729526, 7.729197, 4.775034], [3.771907, 5.559393, 15.672193], [-1.339786, 7.995453, 15.589505], [0.591695, 3.484535, 14.431187], [-2.687504, 6.152843, 14.427256], [-1.346222, 8.02132, 13.256341], [-0.791401, 5.58975, 13.154975], [0.797965, 2.56209, 12.191295], [1.433227, 4.834302, 12.08664], [-1.410369, 6.613768, 11.092828], [-0.702998, 8.973051, 11.095267], [0.694884, 1.278593, 10.116884], [1.447053, 3.615736, 10.055623], [-1.41363, 5.355576, 8.992008], [-0.726598, 7.702331, 8.994901], [0.710082, 4.651502, 8.034356], [1.413139, 2.270758, 8.027121], [2.8105, 4.085117, 6.892909], [-0.690634, 6.444248, 6.880071], [1.414095, 2.329405, 5.737533], [-3.572402, 4.685347, 5.751173], [0.698592, 7.316799, 16.73253], [-2.825182, 4.864102, 16.680248], [2.844673, 6.602282, 17.655578], [-0.693623, 4.215411, 17.782039], [0.720469, 5.963384, 18.770899], [1.444858, 8.310037, 18.79137], [-1.428302, 5.326002, 19.828398], [-0.71287, 2.935171, 19.824358], [0.701591, 9.385008, 20.854136], [1.425213, 7.017525, 20.867895], [-1.436248, 3.228651, 0.578061], [-0.717721, 0.86576, 0.589697], [0.698673, 7.299714, 1.614152], [1.424503, 4.930605, 1.613675], [-1.446327, 1.928549, 2.668307], [-0.714626, 4.27915, 2.66748], [0.686266, 6.013203, 3.685768], [-2.848126, 3.658049, 3.69133], [2.852399, 5.36577, 4.772472], [-0.729444, 3.011594, 4.776565], [-0.794015, 5.557546, 15.682055], [-1.361529, 3.296497, 15.66904], [0.850832, 8.678758, 14.427313], [1.50478, 6.029255, 14.428543], [-1.359338, 3.324089, 13.186259], [3.772873, 5.58059, 13.177413], [0.694419, 7.335979, 12.130608], [-2.825659, 4.880158, 12.178129], [2.837761, 6.617006, 11.19747], [-0.692423, 4.229803, 11.062316], [0.709338, 5.995401, 10.094136], [-2.827301, 3.622915, 10.072676], [2.859494, 5.366801, 9.015597], [-0.726523, 2.970956, 8.996082], [-3.57785, 4.657197, 8.046411], [1.412192, 7.007916, 8.020921], [-1.468958, 4.083389, 6.890858], [-0.695321, 1.718336, 6.882939], [1.417005, 7.041624, 5.730424], [0.707058, 4.688427, 5.741388]]}}, {"cell": "clean (10-13) twin boundary", "dft_version": "0.2.0", "k_mesh": [5, 4, 2], "energy_eV": -492624.10364061885, "stress_GPa": [[1.2645, -0.041, 0.0491], [-0.041, -0.2056, 0.6245], [0.0491, 0.6245, -1.3736]], "total_site_moment_bohr_magnetons": 182.85, "start_made_by": "relaxation in the learned potential PET-OMat", "start_angstrom": {"symbols": ["Co", "Co", "Co", "Co", "Co", "Co", "Co", "Co", "Co", "Co", "Co", "Co", "Co", "Co", "Co", "Co", "Co", "Co", "Co", "Co", "Co", "Co", "Co", "Co", "Co", "Co", "Co", "Co", "Co", "Co", "Co", "Co", "Co", "Co", "Co", "Co", "Co", "Co", "Co", "Co", "Co", "Co", "Co", "Co", "Co", "Co", "Co", "Co", "Co", "Co", "Co", "Co", "Co", "Co", "Co", "Co", "Co", "Co", "Co", "Co", "Co", "Co", "Co", "Co", "Co", "Co", "Co", "Co", "Co", "Co", "Co", "Co", "Co", "Co", "Co", "Co", "Co", "Co", "Co", "Co", "Co", "Co", "Co", "Co", "Co", "Co", "Co", "Co", "Co", "Co", "Co", "Co", "Co", "Co", "Co", "Co"], "cell": [[7.4136, -0.0, -0.0], [-1.2356, 7.573413, -0.0], [-1.215007, 3.408036, 18.323157]], "positions": [[-0.071308, 6.622977, 14.481164], [2.400143, 10.134631, 14.23582], [1.165683, 8.470798, 15.61734], [-0.070311, 4.372035, 15.399248], [2.402095, 10.296046, 16.721732], [1.16606, 6.199172, 16.549107], [-0.068477, 4.54036, 17.865821], [-0.068237, 8.03134, 17.679883], [2.383431, 2.960263, 0.669732], [2.383671, 6.451243, 0.483794], [1.149134, 4.792431, 1.800508], [-0.086902, 0.695556, 1.627882], [2.385504, 6.619567, 2.950367], [1.149511, 2.520805, 2.732275], [-0.084949, 0.856972, 4.113794], [2.386501, 4.368625, 3.86845], [3.635179, 8.303129, 13.210129], [1.162331, 4.779273, 13.293184], [-0.075213, 2.949952, 12.064503], [-0.074289, 6.498415, 12.054003], [1.15883, 4.775444, 10.830948], [1.159183, 8.288173, 10.879035], [2.392717, 6.615387, 9.615849], [1.15929, 2.550564, 9.904503], [1.155904, 8.441039, 8.445111], [-0.077523, 4.376215, 8.733765], [1.156011, 2.70343, 7.470579], [1.156364, 6.216159, 7.518666], [2.389483, 4.493188, 6.295611], [2.390407, 8.041651, 6.285111], [1.152863, 6.21233, 5.05643], [1.151215, 2.688474, 5.139485], [2.399892, 6.622977, 14.481164], [4.871343, 10.134631, 14.23582], [3.636883, 8.470798, 15.61734], [2.400889, 4.372035, 15.399248], [4.873295, 10.296046, 16.721732], [3.63726, 6.199172, 16.549107], [2.402723, 4.54036, 17.865821], [2.402963, 8.03134, 17.679883], [4.854631, 2.960263, 0.669732], [4.854871, 6.451243, 0.483794], [3.620334, 4.792431, 1.800508], [2.384298, 0.695556, 1.627882], [4.856704, 6.619567, 2.950367], [3.620711, 2.520805, 2.732275], [2.386251, 0.856972, 4.113794], [4.857701, 4.368625, 3.86845], [-1.307221, 8.303129, 13.210129], [3.633531, 4.779273, 13.293184], [2.395987, 2.949952, 12.064503], [2.396911, 6.498415, 12.054003], [3.63003, 4.775444, 10.830948], [3.630383, 8.288173, 10.879035], [4.863917, 6.615387, 9.615849], [3.63049, 2.550564, 9.904503], [3.627104, 8.441039, 8.445111], [2.393677, 4.376215, 8.733765], [3.627211, 2.70343, 7.470579], [3.627564, 6.216159, 7.518666], [4.860683, 4.493188, 6.295611], [4.861607, 8.041651, 6.285111], [3.624063, 6.21233, 5.05643], [3.622415, 2.688474, 5.139485], [4.871092, 6.622977, 14.481164], [-0.071057, 10.134631, 14.23582], [-1.305517, 8.470798, 15.61734], [4.872089, 4.372035, 15.399248], [-0.069105, 10.296046, 16.721732], [-1.30514, 6.199172, 16.549107], [4.873923, 4.54036, 17.865821], [4.874163, 8.03134, 17.679883], [-0.087769, 2.960263, 0.669732], [-0.087529, 6.451243, 0.483794], [6.091534, 4.792431, 1.800508], [4.855498, 0.695556, 1.627882], [-0.085696, 6.619567, 2.950367], [6.091911, 2.520805, 2.732275], [4.857451, 0.856972, 4.113794], [-0.084699, 4.368625, 3.86845], [1.163979, 8.303129, 13.210129], [6.104731, 4.779273, 13.293184], [4.867187, 2.949952, 12.064503], [4.868111, 6.498415, 12.054003], [6.10123, 4.775444, 10.830948], [-1.312017, 8.288173, 10.879035], [-0.078483, 6.615387, 9.615849], [6.10169, 2.550564, 9.904503], [-1.315296, 8.441039, 8.445111], [4.864877, 4.376215, 8.733765], [6.098411, 2.70343, 7.470579], [6.098764, 6.216159, 7.518666], [-0.081717, 4.493188, 6.295611], [-0.080793, 8.041651, 6.285111], [6.095263, 6.21233, 5.05643], [6.093615, 2.688474, 5.139485]]}, "relaxed_by_dft_angstrom": {"symbols": ["Co", "Co", "Co", "Co", "Co", "Co", "Co", "Co", "Co", "Co", "Co", "Co", "Co", "Co", "Co", "Co", "Co", "Co", "Co", "Co", "Co", "Co", "Co", "Co", "Co", "Co", "Co", "Co", "Co", "Co", "Co", "Co", "Co", "Co", "Co", "Co", "Co", "Co", "Co", "Co", "Co", "Co", "Co", "Co", "Co", "Co", "Co", "Co", "Co", "Co", "Co", "Co", "Co", "Co", "Co", "Co", "Co", "Co", "Co", "Co", "Co", "Co", "Co", "Co", "Co", "Co", "Co", "Co", "Co", "Co", "Co", "Co", "Co", "Co", "Co", "Co", "Co", "Co", "Co", "Co", "Co", "Co", "Co", "Co", "Co", "Co", "Co", "Co", "Co", "Co", "Co", "Co", "Co", "Co", "Co", "Co"], "cell": [[7.4136, 0.0, 0.0], [-1.2356, 7.573413, 0.0], [-1.215007, 3.408036, 18.323157]], "positions": [[-0.06932, 6.64885, 14.47396], [2.400984, 10.188951, 14.239893], [1.166637, 8.493924, 15.610114], [-0.069882, 4.396785, 15.414468], [2.402877, 10.306472, 16.720107], [1.166482, 6.215333, 16.553379], [-0.067511, 4.54457, 17.866509], [-0.068581, 8.035026, 17.674411], [2.383775, 2.956576, 0.675203], [2.382705, 6.447033, 0.483105], [1.148712, 4.776269, 1.796236], [-0.087683, 0.68513, 1.629508], [2.385076, 6.594818, 2.935146], [1.148557, 2.497679, 2.739501], [-0.08579, 0.802652, 4.109722], [2.384514, 4.342753, 3.875654], [3.637808, 8.35349, 13.205769], [1.164238, 4.825351, 13.292336], [-0.073833, 2.960245, 12.063854], [-0.073758, 6.544958, 12.053278], [1.159217, 4.806254, 10.841246], [1.15712, 8.32475, 10.874947], [2.392562, 6.612077, 9.636264], [1.158405, 2.586865, 9.895426], [1.156789, 8.404738, 8.454189], [-0.077368, 4.379525, 8.713351], [1.158074, 2.666853, 7.474667], [1.155977, 6.185349, 7.508368], [2.388952, 4.446644, 6.296336], [2.389027, 8.031358, 6.285761], [1.150956, 6.166251, 5.057279], [1.148586, 2.638112, 5.143846], [2.40188, 6.64885, 14.47396], [4.872184, 10.188951, 14.239893], [3.637837, 8.493924, 15.610114], [2.401318, 4.396785, 15.414468], [4.874077, 10.306472, 16.720107], [3.637682, 6.215333, 16.553379], [2.403689, 4.54457, 17.866509], [2.402619, 8.035026, 17.674411], [4.854975, 2.956576, 0.675203], [4.853905, 6.447033, 0.483105], [3.619912, 4.776269, 1.796236], [2.383517, 0.68513, 1.629508], [4.856276, 6.594818, 2.935146], [3.619757, 2.497679, 2.739501], [2.38541, 0.802652, 4.109722], [4.855714, 4.342753, 3.875654], [-1.304592, 8.35349, 13.205769], [3.635438, 4.825351, 13.292336], [2.397367, 2.960245, 12.063854], [2.397442, 6.544958, 12.053278], [3.630417, 4.806254, 10.841246], [3.62832, 8.32475, 10.874947], [4.863762, 6.612077, 9.636264], [3.629605, 2.586865, 9.895426], [3.627989, 8.404738, 8.454189], [2.393832, 4.379525, 8.713351], [3.629274, 2.666853, 7.474667], [3.627177, 6.185349, 7.508368], [4.860152, 4.446644, 6.296336], [4.860227, 8.031358, 6.285761], [3.622156, 6.166251, 5.057279], [3.619786, 2.638112, 5.143846], [4.87308, 6.64885, 14.47396], [-0.070216, 10.188951, 14.239893], [-1.304563, 8.493924, 15.610114], [4.872518, 4.396785, 15.414468], [-0.068323, 10.306472, 16.720107], [-1.304718, 6.215333, 16.553379], [4.874889, 4.54457, 17.866509], [4.873819, 8.035026, 17.674411], [-0.087425, 2.956576, 0.675203], [-0.088495, 6.447033, 0.483105], [6.091112, 4.776269, 1.796236], [4.854717, 0.68513, 1.629508], [-0.086124, 6.594818, 2.935146], [6.090957, 2.497679, 2.739501], [4.85661, 0.802652, 4.109722], [-0.086686, 4.342753, 3.875654], [1.166608, 8.35349, 13.205769], [6.106638, 4.825351, 13.292336], [4.868567, 2.960245, 12.063854], [4.868642, 6.544958, 12.053278], [6.101617, 4.806254, 10.841246], [-1.31408, 8.32475, 10.874947], [-0.078638, 6.612077, 9.636264], [6.100805, 2.586865, 9.895426], [-1.314411, 8.404738, 8.454189], [4.865032, 4.379525, 8.713351], [6.100474, 2.666853, 7.474667], [6.098377, 6.185349, 7.508368], [-0.082248, 4.446644, 6.296336], [-0.082173, 8.031358, 6.285761], [6.093356, 6.166251, 5.057279], [6.090986, 2.638112, 5.143846]]}}, {"cell": "(10-13) twin boundary with one Y", "site": "in place of one Co, 0.1 Å from site 4, with like sites only 2.47 Å apart, 12 neighbours at 2.59–2.77 Å and the next at 3.36, -0.2 µB", "energy_from_the_grain_eV": -0.993, "dft_version": "0.2.0", "k_mesh": [5, 4, 2], "energy_eV": -491351.05989472975, "stress_GPa": [[-2.274, -0.0231, 0.0275], [-0.0231, -2.5491, 0.7194], [0.0275, 0.7194, -4.8378]], "total_site_moment_bohr_magnetons": 179.0, "start_made_by": "relaxation in the learned potential PET-OMat", "start_angstrom": {"symbols": ["Co", "Co", "Co", "Co", "Co", "Co", "Co", "Co", "Co", "Co", "Co", "Co", "Co", "Co", "Co", "Co", "Co", "Co", "Co", "Co", "Co", "Co", "Co", "Co", "Co", "Co", "Co", "Co", "Co", "Y", "Co", "Co", "Co", "Co", "Co", "Co", "Co", "Co", "Co", "Co", "Co", "Co", "Co", "Co", "Co", "Co", "Co", "Co", "Co", "Co", "Co", "Co", "Co", "Co", "Co", "Co", "Co", "Co", "Co", "Co", "Co", "Co", "Co", "Co", "Co", "Co", "Co", "Co", "Co", "Co", "Co", "Co", "Co", "Co", "Co", "Co", "Co", "Co", "Co", "Co", "Co", "Co", "Co", "Co", "Co", "Co", "Co", "Co", "Co", "Co", "Co", "Co", "Co", "Co", "Co", "Co"], "cell": [[7.4136, 0.0, 0.0], [-1.2356, 7.573413, 0.0], [-1.215007, 3.408036, 18.323157]], "positions": [[-0.067061, 6.659777, 14.488053], [2.403796, 10.199805, 14.256926], [1.169541, 8.503355, 15.624076], [-0.066786, 4.405219, 15.420429], [2.404053, 10.315153, 16.721258], [1.167975, 6.223022, 16.551364], [-0.069063, 4.552053, 17.850094], [-0.068372, 8.04131, 17.664815], [2.381186, 2.964472, 0.655388], [2.383071, 6.449483, 0.46993], [1.144803, 4.78589, 1.769444], [-0.083034, 0.689919, 1.608681], [2.385223, 6.607263, 2.934324], [1.137321, 2.51331, 2.70987], [-0.082533, 0.782015, 4.092568], [2.353865, 4.36349, 3.825218], [3.640733, 8.359377, 13.250095], [1.165942, 4.835459, 13.313977], [-0.072085, 2.968652, 12.095516], [-0.074679, 6.552137, 12.084296], [1.155805, 4.820383, 10.87579], [1.147941, 8.334089, 10.943864], [2.391836, 6.636455, 9.649338], [1.145942, 2.60477, 9.934453], [1.110011, 8.447779, 8.624727], [-0.082512, 4.346871, 8.728388], [1.190721, 2.632657, 7.473656], [1.099373, 6.114447, 7.580166], [2.378969, 4.487918, 6.300706], [2.392743, 8.176223, 6.292681], [1.093873, 6.09343, 4.994777], [1.182329, 2.597535, 5.150345], [2.405015, 6.65416, 14.490303], [4.875162, 10.197171, 14.254388], [3.638725, 8.503172, 15.624666], [2.403202, 4.403439, 15.419459], [4.876555, 10.313794, 16.714501], [3.641178, 6.222068, 16.551161], [2.404504, 4.555763, 17.846789], [2.404273, 8.038991, 17.668839], [4.859028, 2.965329, 0.653698], [4.859385, 6.448379, 0.462369], [3.618971, 4.7891, 1.771988], [2.383006, 0.683735, 1.577275], [4.865355, 6.595318, 2.893838], [3.621354, 2.501639, 2.694094], [2.339808, 0.830945, 3.950082], [4.891412, 4.356351, 3.823174], [-1.300623, 8.364747, 13.215224], [3.637628, 4.836056, 13.313453], [2.395574, 2.97447, 12.095077], [2.39727, 6.550725, 12.077501], [3.629165, 4.825506, 10.874795], [3.628095, 8.337499, 10.950311], [4.868602, 6.618593, 9.682127], [3.628668, 2.596326, 9.94753], [3.671974, 8.449867, 8.626877], [2.36229, 4.405264, 8.774215], [3.620518, 2.839113, 7.594857], [3.676055, 6.10642, 7.583903], [4.879315, 4.418673, 6.29919], [4.968113, 7.958979, 6.287194], [3.671519, 6.085499, 4.990842], [3.611835, 2.816118, 5.030488], [4.878304, 6.658891, 14.488882], [-0.067761, 10.197167, 14.254702], [-1.301786, 8.503792, 15.611331], [4.874366, 4.404891, 15.420837], [-0.066362, 10.31429, 16.718545], [-1.301556, 6.224145, 16.548984], [4.881679, 4.551406, 17.85127], [4.878047, 8.039262, 17.661437], [-0.084832, 2.959905, 0.651586], [-0.089829, 6.45187, 0.461303], [6.098025, 4.774737, 1.762658], [4.855828, 0.685081, 1.573322], [-0.094196, 6.577805, 2.900368], [6.104123, 2.504039, 2.704784], [4.900191, 0.830959, 3.948352], [-0.091242, 4.30812, 3.866129], [1.174292, 8.361165, 13.246671], [6.109417, 4.83506, 13.317216], [4.870504, 2.975013, 12.096294], [4.872738, 6.551108, 12.083505], [6.106442, 4.80997, 10.882364], [-1.311188, 8.329224, 10.89222], [-0.086155, 6.59667, 9.676974], [6.112544, 2.594786, 9.938682], [-1.311044, 8.384428, 8.468581], [4.901059, 4.395323, 8.773157], [6.072839, 2.61856, 7.475832], [6.102734, 6.142762, 7.540245], [-0.087642, 4.399303, 6.297402], [-0.188429, 7.975744, 6.28497], [6.097486, 6.124263, 5.031487], [6.062288, 2.584298, 5.144773]]}, "relaxed_by_dft_angstrom": {"symbols": ["Co", "Co", "Co", "Co", "Co", "Co", "Co", "Co", "Co", "Co", "Co", "Co", "Co", "Co", "Co", "Co", "Co", "Co", "Co", "Co", "Co", "Co", "Co", "Co", "Co", "Co", "Co", "Co", "Co", "Y", "Co", "Co", "Co", "Co", "Co", "Co", "Co", "Co", "Co", "Co", "Co", "Co", "Co", "Co", "Co", "Co", "Co", "Co", "Co", "Co", "Co", "Co", "Co", "Co", "Co", "Co", "Co", "Co", "Co", "Co", "Co", "Co", "Co", "Co", "Co", "Co", "Co", "Co", "Co", "Co", "Co", "Co", "Co", "Co", "Co", "Co", "Co", "Co", "Co", "Co", "Co", "Co", "Co", "Co", "Co", "Co", "Co", "Co", "Co", "Co", "Co", "Co", "Co", "Co", "Co", "Co"], "cell": [[7.4136, 0.0, 0.0], [-1.2356, 7.573413, 0.0], [-1.215007, 3.408036, 18.323157]], "positions": [[-0.066022, 6.658446, 14.488224], [2.404122, 10.197735, 14.262114], [1.171639, 8.50577, 15.623243], [-0.065722, 4.404671, 15.418956], [2.404315, 10.317548, 16.722468], [1.16785, 6.219258, 16.555519], [-0.069861, 4.556252, 17.843622], [-0.069316, 8.040381, 17.664902], [2.379764, 2.969958, 0.654107], [2.383693, 6.442763, 0.473495], [1.146576, 4.796501, 1.759677], [-0.082775, 0.689814, 1.616379], [2.389318, 6.623861, 2.948475], [1.133787, 2.512601, 2.707322], [-0.080852, 0.789587, 4.093651], [2.347776, 4.352141, 3.807706], [3.639804, 8.350337, 13.269211], [1.165545, 4.826853, 13.306252], [-0.070785, 2.959398, 12.098833], [-0.077323, 6.548318, 12.092321], [1.158697, 4.817385, 10.88111], [1.146637, 8.332783, 10.962465], [2.395751, 6.654661, 9.624163], [1.142081, 2.602289, 9.93599], [1.105878, 8.479363, 8.644595], [-0.086281, 4.341325, 8.732858], [1.195584, 2.635312, 7.469901], [1.076665, 6.111661, 7.583876], [2.36708, 4.542377, 6.301247], [2.396739, 8.142504, 6.297833], [1.077411, 6.091308, 4.988142], [1.191193, 2.600518, 5.151306], [2.405392, 6.646904, 14.484708], [4.877678, 10.192972, 14.254736], [3.637049, 8.504925, 15.624461], [2.403297, 4.40166, 15.419259], [4.877684, 10.318463, 16.704303], [3.641339, 6.217613, 16.555654], [2.404759, 4.565176, 17.836377], [2.404197, 8.033313, 17.67494], [4.860319, 2.970334, 0.649272], [4.861916, 6.445723, 0.461674], [3.616906, 4.799066, 1.776547], [2.383395, 0.676809, 1.573161], [4.864706, 6.599269, 2.891855], [3.623745, 2.491156, 2.694317], [2.338155, 0.856411, 3.942284], [4.903816, 4.345041, 3.817215], [-1.298599, 8.359836, 13.211673], [3.639632, 4.825622, 13.304138], [2.398082, 2.971278, 12.092155], [2.397226, 6.53865, 12.070759], [3.624853, 4.825938, 10.869445], [3.626317, 8.337325, 10.971055], [4.85893, 6.619507, 9.682611], [3.627372, 2.585983, 9.948723], [3.672707, 8.486716, 8.645857], [2.354759, 4.399424, 8.790963], [3.609548, 2.868118, 7.593485], [3.689333, 6.094181, 7.596411], [4.895737, 4.431277, 6.298758], [4.974079, 7.935893, 6.288756], [3.681601, 6.071619, 4.978043], [3.603276, 2.849951, 5.026214], [4.878755, 6.655008, 14.485463], [-0.069193, 10.192892, 14.258609], [-1.301573, 8.504536, 15.602746], [4.872945, 4.404544, 15.42133], [-0.065389, 10.316687, 16.716545], [-1.301965, 6.2214, 16.551242], [4.883249, 4.553771, 17.847517], [4.879696, 8.038189, 17.661537], [-0.084279, 2.964524, 0.63773], [-0.091571, 6.457265, 0.453208], [6.098573, 4.782233, 1.753398], [4.855818, 0.676937, 1.570079], [-0.09489, 6.574583, 2.898776], [6.108193, 2.498979, 2.703792], [4.902215, 0.85896, 3.944117], [-0.093719, 4.302674, 3.862445], [1.178562, 8.354419, 13.263015], [6.111316, 4.82585, 13.312091], [4.86831, 2.973242, 12.097346], [4.876386, 6.540715, 12.087692], [6.103855, 4.805283, 10.890182], [-1.312324, 8.318868, 10.880931], [-0.082525, 6.590923, 9.676104], [6.111542, 2.590551, 9.94221], [-1.310751, 8.389083, 8.4611], [4.909518, 4.384175, 8.781018], [6.073801, 2.616445, 7.476291], [6.103616, 6.138641, 7.535787], [-0.089656, 4.390522, 6.292922], [-0.193653, 7.959536, 6.28828], [6.098776, 6.127902, 5.041453], [6.062935, 2.581799, 5.145556]]}}, {"cell": "(10-13) twin boundary with one Y", "site": "in place of one Co, 0.3 Å from site 1, with like sites only 2.33 Å apart, 11 neighbours at 2.50–2.77 Å and the next at 3.21, -0.2 µB", "energy_from_the_grain_eV": -0.458, "dft_version": "0.2.0", "k_mesh": [5, 4, 2], "energy_eV": -491350.56124448, "stress_GPa": [[-2.174, -0.1108, -0.0032], [-0.1108, -3.8935, -0.2081], [-0.0032, -0.2081, -4.2758]], "total_site_moment_bohr_magnetons": 179.26, "start_made_by": "relaxation in the learned potential PET-OMat", "start_angstrom": {"symbols": ["Co", "Co", "Co", "Co", "Co", "Co", "Co", "Co", "Co", "Co", "Co", "Co", "Co", "Co", "Co", "Co", "Co", "Co", "Co", "Co", "Co", "Co", "Co", "Co", "Co", "Co", "Co", "Co", "Co", "Co", "Co", "Co", "Co", "Co", "Co", "Co", "Co", "Co", "Co", "Co", "Co", "Co", "Co", "Co", "Co", "Co", "Co", "Co", "Co", "Co", "Co", "Co", "Co", "Co", "Co", "Co", "Co", "Co", "Co", "Co", "Co", "Co", "Co", "Y", "Co", "Co", "Co", "Co", "Co", "Co", "Co", "Co", "Co", "Co", "Co", "Co", "Co", "Co", "Co", "Co", "Co", "Co", "Co", "Co", "Co", "Co", "Co", "Co", "Co", "Co", "Co", "Co", "Co", "Co", "Co", "Co"], "cell": [[7.4136, 0.0, 0.0], [-1.2356, 7.573413, 0.0], [-1.215007, 3.408036, 18.323157]], "positions": [[-0.067288, 6.666656, 14.481247], [2.403167, 10.202895, 14.25047], [1.168855, 8.503157, 15.611528], [-0.068241, 4.406162, 15.415414], [2.404467, 10.309933, 16.713146], [1.168117, 6.217125, 16.543507], [-0.069443, 4.542709, 17.848385], [-0.069378, 8.030739, 17.6548], [2.377392, 2.948729, 0.645907], [2.385347, 6.434394, 0.459088], [1.145566, 4.76184, 1.754224], [-0.087227, 0.689605, 1.605961], [2.385214, 6.574643, 2.892419], [1.169458, 2.490361, 2.735524], [-0.083806, 0.782064, 4.077396], [2.350153, 4.381739, 3.815701], [3.641935, 8.37048, 13.22406], [1.163334, 4.84644, 13.30985], [-0.073765, 2.977503, 12.072972], [-0.075351, 6.567879, 12.073084], [1.14846, 4.826881, 10.872412], [1.140882, 8.343786, 10.897619], [2.391936, 6.656032, 9.677818], [1.158476, 2.606842, 9.89935], [1.154345, 8.407628, 8.46002], [-0.08602, 4.372509, 8.721059], [1.197262, 2.690653, 7.454153], [1.110545, 6.174885, 7.574368], [2.331289, 4.550069, 6.386768], [2.395761, 7.757586, 6.372763], [1.135321, 6.133198, 5.031241], [1.035456, 2.66157, 5.108994], [2.404157, 6.664121, 14.483147], [4.877089, 10.201946, 14.248735], [3.63845, 8.502643, 15.613092], [2.401997, 4.404161, 15.414585], [4.875008, 10.308459, 16.7102], [3.639957, 6.216019, 16.543613], [2.40526, 4.542528, 17.846009], [2.404303, 8.029597, 17.661078], [4.862695, 2.94693, 0.64532], [4.857011, 6.436332, 0.459121], [3.622551, 4.749997, 1.778424], [2.383421, 0.669696, 1.582428], [4.869398, 6.56679, 2.88617], [3.620976, 2.477822, 2.646158], [2.316464, 0.69069, 4.002814], [4.897529, 4.383874, 3.820345], [-1.300509, 8.373985, 13.210716], [3.63741, 4.847073, 13.313176], [2.38738, 2.990496, 12.102811], [2.393594, 6.56735, 12.07685], [3.632538, 4.849403, 10.884469], [3.632246, 8.349161, 10.909048], [4.868945, 6.659709, 9.673048], [3.629611, 2.614568, 10.032598], [3.630254, 8.40648, 8.460613], [2.367243, 4.442034, 8.792597], [3.63238, 2.748503, 7.790338], [3.654592, 6.161839, 7.578124], [4.935695, 4.544189, 6.38243], [4.823036, 8.045484, 6.263568], [3.633766, 6.065619, 5.038627], [3.622394, 2.491978, 5.327599], [4.877533, 6.665204, 14.483203], [-0.071059, 10.201862, 14.248871], [-1.302829, 8.502811, 15.60661], [4.875151, 4.405417, 15.415902], [-0.06716, 10.309601, 16.712708], [-1.302579, 6.217915, 16.549306], [4.879112, 4.540018, 17.850354], [4.87689, 8.029809, 17.653996], [-0.086977, 2.946161, 0.6676], [-0.091627, 6.440905, 0.45467], [6.09425, 4.753018, 1.750962], [4.856491, 0.667803, 1.588529], [-0.09601, 6.568601, 2.88041], [6.065116, 2.483528, 2.741567], [4.925482, 0.663742, 4.024523], [-0.092239, 4.373282, 3.829513], [1.171509, 8.372965, 13.218513], [6.110712, 4.846336, 13.311189], [4.878414, 2.991129, 12.105023], [4.875701, 6.568264, 12.076576], [6.110039, 4.824731, 10.8752], [-1.310834, 8.354771, 10.883299], [-0.087961, 6.625452, 9.664875], [6.097738, 2.601686, 9.901292], [-1.312268, 8.448211, 8.450327], [4.900182, 4.444469, 8.788609], [6.062946, 2.678363, 7.452102], [6.113606, 6.243825, 7.525698], [-0.087717, 4.460962, 6.295335], [-0.047698, 8.070804, 6.261871], [6.101764, 6.185602, 5.049745], [6.209997, 2.647557, 5.112809]]}, "relaxed_by_dft_angstrom": {"symbols": ["Co", "Co", "Co", "Co", "Co", "Co", "Co", "Co", "Co", "Co", "Co", "Co", "Co", "Co", "Co", "Co", "Co", "Co", "Co", "Co", "Co", "Co", "Co", "Co", "Co", "Co", "Co", "Co", "Co", "Co", "Co", "Co", "Co", "Co", "Co", "Co", "Co", "Co", "Co", "Co", "Co", "Co", "Co", "Co", "Co", "Co", "Co", "Co", "Co", "Co", "Co", "Co", "Co", "Co", "Co", "Co", "Co", "Co", "Co", "Co", "Co", "Co", "Co", "Y", "Co", "Co", "Co", "Co", "Co", "Co", "Co", "Co", "Co", "Co", "Co", "Co", "Co", "Co", "Co", "Co", "Co", "Co", "Co", "Co", "Co", "Co", "Co", "Co", "Co", "Co", "Co", "Co", "Co", "Co", "Co", "Co"], "cell": [[7.4136, 0.0, 0.0], [-1.2356, 7.573413, 0.0], [-1.215007, 3.408036, 18.323157]], "positions": [[-0.067535, 6.669768, 14.485485], [2.402855, 10.204131, 14.23893], [1.168182, 8.49959, 15.610292], [-0.069238, 4.40648, 15.410235], [2.404497, 10.299767, 16.71576], [1.168912, 6.21413, 16.536287], [-0.070082, 4.534357, 17.850687], [-0.07009, 8.03135, 17.64479], [2.372631, 2.932428, 0.647764], [2.381886, 6.431077, 0.445359], [1.145701, 4.746005, 1.756682], [-0.091406, 0.69703, 1.601786], [2.385529, 6.543357, 2.887997], [1.169772, 2.491457, 2.73395], [-0.079775, 0.778352, 4.072207], [2.349298, 4.359581, 3.813433], [3.643517, 8.370495, 13.21585], [1.162593, 4.854802, 13.312351], [-0.073584, 2.983768, 12.080926], [-0.077775, 6.582819, 12.078821], [1.148055, 4.833781, 10.880457], [1.129553, 8.345534, 10.883275], [2.39525, 6.672698, 9.663443], [1.15563, 2.617817, 9.918186], [1.168162, 8.432092, 8.41084], [-0.091104, 4.375682, 8.734851], [1.190638, 2.70885, 7.456718], [1.067947, 6.168548, 7.598696], [2.327122, 4.582079, 6.399068], [2.404109, 7.612928, 6.392203], [1.11331, 6.152704, 5.005208], [1.035167, 2.67459, 5.117772], [2.403817, 6.662094, 14.481945], [4.874646, 10.200385, 14.247439], [3.635679, 8.498408, 15.60976], [2.401891, 4.400111, 15.406563], [4.875011, 10.306424, 16.708165], [3.636303, 6.215706, 16.533042], [2.40472, 4.536531, 17.847173], [2.403249, 8.022158, 17.658641], [4.865603, 2.929513, 0.644584], [4.858085, 6.435498, 0.452833], [3.620314, 4.73341, 1.77922], [2.385818, 0.655757, 1.586156], [4.877856, 6.546386, 2.883065], [3.618781, 2.482636, 2.631482], [2.30829, 0.683939, 3.99824], [4.893284, 4.370838, 3.813642], [-1.300881, 8.377306, 13.213591], [3.637506, 4.849975, 13.314965], [2.384522, 3.0045, 12.109223], [2.390299, 6.57921, 12.065528], [3.633462, 4.862547, 10.88117], [3.632159, 8.348819, 10.894079], [4.870701, 6.679498, 9.669396], [3.623926, 2.624303, 10.078622], [3.631495, 8.430789, 8.408224], [2.359396, 4.450712, 8.821085], [3.648396, 2.814557, 7.849426], [3.682471, 6.147663, 7.615114], [4.954952, 4.541166, 6.387099], [4.844001, 8.047645, 6.25404], [3.646465, 6.052684, 5.012686], [3.622847, 2.465059, 5.369845], [4.875838, 6.66669, 14.484958], [-0.070996, 10.201479, 14.246619], [-1.303665, 8.499902, 15.607177], [4.872571, 4.405852, 15.405577], [-0.069167, 10.307186, 16.713164], [-1.304843, 6.208819, 16.551116], [4.875675, 4.530881, 17.848492], [4.873277, 8.035349, 17.638753], [-0.08841, 2.942038, 0.652082], [-0.095016, 6.434336, 0.453633], [6.094545, 4.730997, 1.748965], [4.851547, 0.654826, 1.587913], [-0.104535, 6.557677, 2.861817], [6.052111, 2.479015, 2.743607], [4.93365, 0.649322, 4.022937], [-0.097001, 4.380648, 3.835186], [1.172149, 8.3755, 13.212122], [6.113787, 4.85225, 13.315252], [4.883256, 3.00424, 12.110969], [4.880434, 6.57759, 12.075448], [6.110786, 4.832113, 10.888858], [-1.313026, 8.369409, 10.892773], [-0.089139, 6.633232, 9.664049], [6.090845, 2.609982, 9.917642], [-1.304695, 8.456891, 8.454766], [4.916909, 4.458694, 8.816698], [6.104157, 2.680888, 7.442349], [6.116984, 6.258505, 7.516597], [-0.085128, 4.47126, 6.299725], [-0.066373, 8.085556, 6.258434], [6.096861, 6.207174, 5.047082], [6.216552, 2.648399, 5.109177]]}}, {"cell": "(10-13) twin boundary with one Y", "site": "in place of one Co, 0.2 Å from site 1, with like sites only 2.33 Å apart, 11 neighbours at 2.49–2.75 Å and the next at 3.25, -0.2 µB", "energy_from_the_grain_eV": -0.396, "dft_version": "0.2.0", "k_mesh": [5, 4, 2], "energy_eV": -491350.4842686782, "stress_GPa": [[-1.7933, -0.1131, 0.0163], [-0.1131, -3.7571, 1.1832], [0.0163, 1.1832, -4.5231]], "total_site_moment_bohr_magnetons": 179.13, "start_made_by": "relaxation in the learned potential PET-OMat", "start_angstrom": {"symbols": ["Co", "Co", "Co", "Co", "Co", "Co", "Co", "Co", "Co", "Co", "Co", "Co", "Co", "Co", "Co", "Co", "Co", "Co", "Co", "Co", "Co", "Co", "Co", "Co", "Co", "Co", "Co", "Co", "Co", "Co", "Co", "Co", "Co", "Co", "Co", "Co", "Co", "Co", "Co", "Co", "Co", "Co", "Co", "Co", "Co", "Co", "Co", "Co", "Co", "Co", "Co", "Co", "Co", "Co", "Co", "Co", "Co", "Co", "Co", "Co", "Co", "Co", "Co", "Co", "Co", "Co", "Co", "Co", "Co", "Co", "Co", "Co", "Co", "Co", "Co", "Co", "Co", "Co", "Co", "Co", "Co", "Co", "Co", "Co", "Co", "Co", "Co", "Co", "Co", "Co", "Y", "Co", "Co", "Co", "Co", "Co"], "cell": [[7.4136, 0.0, 0.0], [-1.2356, 7.573413, 0.0], [-1.215007, 3.408036, 18.323157]], "positions": [[-0.064455, 6.657691, 14.493277], [2.400472, 10.195029, 14.259581], [1.168715, 8.503856, 15.617773], [-0.067858, 4.406163, 15.427678], [2.403579, 10.319225, 16.723313], [1.168695, 6.227222, 16.562435], [-0.06279, 4.556503, 17.863208], [-0.063568, 8.050401, 17.667655], [2.384816, 2.967752, 0.675645], [2.381389, 6.464643, 0.471884], [1.158815, 4.789873, 1.772781], [-0.080423, 0.697839, 1.607363], [2.377569, 6.606192, 2.912314], [1.147401, 2.507339, 2.741053], [-0.083393, 0.800441, 4.102454], [2.376794, 4.333204, 3.875389], [3.643062, 8.35537, 13.241765], [1.167022, 4.830372, 13.324326], [-0.068442, 2.961517, 12.107484], [-0.06899, 6.544156, 12.086403], [1.162109, 4.786562, 10.897083], [1.153767, 8.337547, 10.902727], [2.38184, 6.589872, 9.696135], [1.129876, 2.575883, 9.892501], [1.15811, 8.387397, 8.488319], [-0.035295, 4.428372, 8.784955], [1.27584, 2.677955, 7.509974], [1.163442, 6.204985, 7.522074], [2.38348, 4.460393, 6.302452], [2.423192, 8.070629, 6.314852], [1.167425, 6.220909, 5.046337], [1.112329, 2.644975, 5.172123], [2.402988, 6.658463, 14.495204], [4.874816, 10.195186, 14.263166], [3.638878, 8.50538, 15.624256], [2.402705, 4.406695, 15.428461], [4.87573, 10.319082, 16.726027], [3.639554, 6.225174, 16.555449], [2.403169, 4.556704, 17.863063], [2.400481, 8.050603, 17.669793], [4.841169, 2.977268, 0.651094], [4.851974, 6.461968, 0.471194], [3.609133, 4.792209, 1.776184], [2.387784, 0.708597, 1.625128], [4.85704, 6.623767, 2.902388], [3.621316, 2.511315, 2.743435], [2.387067, 0.839584, 4.118278], [4.836261, 4.388936, 3.809793], [-1.300657, 8.355124, 13.235806], [3.635634, 4.831133, 13.324353], [2.39762, 2.956772, 12.080793], [2.394041, 6.545272, 12.08917], [3.625863, 4.796805, 10.893098], [3.623835, 8.323231, 10.929178], [4.861261, 6.60498, 9.685319], [3.648827, 2.583142, 9.900505], [3.548926, 8.286819, 8.555783], [2.38726, 4.412451, 8.766414], [3.519207, 2.694554, 7.518654], [3.614048, 6.150439, 7.53785], [4.800038, 4.545121, 6.209719], [4.864949, 7.783085, 6.203544], [3.581327, 6.157179, 5.000013], [3.656446, 2.655129, 5.172958], [4.876407, 6.655798, 14.494641], [-0.065658, 10.194326, 14.258071], [-1.302397, 8.504985, 15.621578], [4.874523, 4.404576, 15.42859], [-0.066284, 10.317393, 16.720249], [-1.301908, 6.224559, 16.554761], [4.875517, 4.560776, 17.865416], [4.875972, 8.04641, 17.667951], [-0.071744, 2.977211, 0.649087], [-0.081454, 6.46267, 0.470473], [6.094388, 4.805608, 1.762623], [4.847319, 0.696111, 1.613132], [-0.078071, 6.628819, 2.905273], [6.093007, 2.5046, 2.624961], [4.854842, 0.803065, 4.102093], [-0.058253, 4.393157, 3.813864], [1.170682, 8.359741, 13.223616], [6.108632, 4.829689, 13.319709], [4.862246, 2.964191, 12.108202], [4.868099, 6.543025, 12.087011], [6.102561, 4.801255, 10.874353], [-1.316725, 8.319115, 10.91962], [-0.06784, 6.591762, 9.690347], [6.09944, 2.584576, 10.02035], [-1.236872, 8.256988, 8.532799], [4.828952, 4.428165, 8.791235], [6.104062, 2.532408, 7.324391], [6.105031, 6.082312, 7.530346], [-0.005799, 4.543687, 6.216097], [-0.119918, 8.044423, 6.311089], [6.118962, 6.144545, 4.997279], [6.093806, 2.70259, 4.861685]]}, "relaxed_by_dft_angstrom": {"symbols": ["Co", "Co", "Co", "Co", "Co", "Co", "Co", "Co", "Co", "Co", "Co", "Co", "Co", "Co", "Co", "Co", "Co", "Co", "Co", "Co", "Co", "Co", "Co", "Co", "Co", "Co", "Co", "Co", "Co", "Co", "Co", "Co", "Co", "Co", "Co", "Co", "Co", "Co", "Co", "Co", "Co", "Co", "Co", "Co", "Co", "Co", "Co", "Co", "Co", "Co", "Co", "Co", "Co", "Co", "Co", "Co", "Co", "Co", "Co", "Co", "Co", "Co", "Co", "Co", "Co", "Co", "Co", "Co", "Co", "Co", "Co", "Co", "Co", "Co", "Co", "Co", "Co", "Co", "Co", "Co", "Co", "Co", "Co", "Co", "Co", "Co", "Co", "Co", "Co", "Co", "Y", "Co", "Co", "Co", "Co", "Co"], "cell": [[7.4136, 0.0, 0.0], [-1.2356, 7.573413, 0.0], [-1.215007, 3.408036, 18.323157]], "positions": [[-0.059903, 6.65417, 14.490127], [2.403299, 10.190348, 14.265724], [1.169652, 8.505875, 15.603568], [-0.067566, 4.406062, 15.431378], [2.405571, 10.321353, 16.71929], [1.169487, 6.227594, 16.568689], [-0.061019, 4.560102, 17.859371], [-0.060356, 8.054309, 17.664767], [2.384483, 2.969139, 0.673465], [2.381479, 6.473244, 0.470049], [1.160049, 4.801502, 1.760805], [-0.075498, 0.693319, 1.609612], [2.378382, 6.615629, 2.90969], [1.142931, 2.515459, 2.737252], [-0.084059, 0.828495, 4.117229], [2.373839, 4.336332, 3.867077], [3.652099, 8.340492, 13.257252], [1.169188, 4.824874, 13.327249], [-0.066487, 2.945237, 12.112997], [-0.069845, 6.532518, 12.082531], [1.163633, 4.749229, 10.90913], [1.129973, 8.339238, 10.883081], [2.372596, 6.56637, 9.710085], [1.102992, 2.574205, 9.881963], [1.168741, 8.392977, 8.482358], [-0.048956, 4.429698, 8.78979], [1.28718, 2.67987, 7.502168], [1.158093, 6.233283, 7.520506], [2.387422, 4.479703, 6.299628], [2.41538, 8.092703, 6.315146], [1.170683, 6.233853, 5.052432], [1.13742, 2.657352, 5.175618], [2.405155, 6.654438, 14.493012], [4.878246, 10.189021, 14.271123], [3.639852, 8.504571, 15.626628], [2.403462, 4.40411, 15.436333], [4.877171, 10.318895, 16.729247], [3.641333, 6.224574, 16.55379], [2.405014, 4.561947, 17.859132], [2.39913, 8.053626, 17.669935], [4.836839, 2.991664, 0.647162], [4.852244, 6.462467, 0.475402], [3.609365, 4.802312, 1.767853], [2.388763, 0.721407, 1.625694], [4.859218, 6.635104, 2.906626], [3.62456, 2.519508, 2.735582], [2.38711, 0.850059, 4.117507], [4.832446, 4.389114, 3.798304], [-1.292402, 8.342082, 13.244276], [3.634452, 4.822652, 13.328278], [2.397831, 2.946942, 12.091497], [2.385117, 6.532753, 12.089637], [3.622378, 4.773443, 10.90271], [3.602641, 8.312509, 10.941693], [4.856722, 6.585411, 9.704422], [3.648534, 2.585978, 9.90062], [3.536559, 8.281843, 8.579756], [2.377535, 4.424348, 8.750161], [3.526875, 2.71653, 7.514755], [3.60442, 6.188089, 7.546802], [4.794237, 4.567399, 6.204871], [4.870409, 7.702996, 6.166178], [3.558677, 6.159562, 4.982611], [3.644296, 2.673803, 5.173105], [4.881505, 6.649836, 14.496892], [-0.063197, 10.190307, 14.261225], [-1.30184, 8.502689, 15.620701], [4.875554, 4.399541, 15.437626], [-0.065535, 10.319556, 16.715216], [-1.300932, 6.222254, 16.556716], [4.876328, 4.567819, 17.872444], [4.87743, 8.044712, 17.668286], [-0.065033, 2.991592, 0.645782], [-0.07972, 6.462831, 0.476549], [6.095257, 4.813454, 1.767367], [4.841615, 0.692685, 1.616883], [-0.077514, 6.644432, 2.906399], [6.09284, 2.497871, 2.601424], [4.858436, 0.826253, 4.118867], [-0.049778, 4.397556, 3.803748], [1.180195, 8.354389, 13.213623], [6.110947, 4.818193, 13.319611], [4.859667, 2.94889, 12.116961], [4.863327, 6.526302, 12.096573], [6.097962, 4.771034, 10.883531], [-1.331548, 8.308295, 10.927984], [-0.055691, 6.556529, 9.689701], [6.086067, 2.572282, 10.033217], [-1.212229, 8.240506, 8.550674], [4.82888, 4.43023, 8.793651], [6.109326, 2.507088, 7.308218], [6.105183, 6.090723, 7.539425], [0.006467, 4.549457, 6.216816], [-0.108987, 8.054379, 6.311608], [6.132484, 6.143654, 4.972391], [6.098203, 2.751944, 4.825435]]}}, {"cell": "clean Σ7(0001) twist boundary", "dft_version": "0.2.0", "k_mesh": [5, 5, 2], "energy_eV": -431046.17620130535, "stress_GPa": [[-1.3442, -0.006, 0.0108], [-0.006, -1.329, -0.0313], [0.0108, -0.0313, -3.2466]], "total_site_moment_bohr_magnetons": 160.09, "start_made_by": "relaxation in the learned potential PET-OMat", "start_angstrom": {"symbols": ["Co", "Co", "Co", "Co", "Co", "Co", "Co", "Co", "Co", "Co", "Co", "Co", "Co", "Co", "Co", "Co", "Co", "Co", "Co", "Co", "Co", "Co", "Co", "Co", "Co", "Co", "Co", "Co", "Co", "Co", "Co", "Co", "Co", "Co", "Co", "Co", "Co", "Co", "Co", "Co", "Co", "Co", "Co", "Co", "Co", "Co", "Co", "Co", "Co", "Co", "Co", "Co", "Co", "Co", "Co", "Co", "Co", "Co", "Co", "Co", "Co", "Co", "Co", "Co", "Co", "Co", "Co", "Co", "Co", "Co", "Co", "Co", "Co", "Co", "Co", "Co", "Co", "Co", "Co", "Co", "Co", "Co", "Co", "Co"], "cell": [[6.178, 2.140122, 0.0], [1.2356, 6.420366, 0.0], [1.2356, -3.56687, 24.167073]], "positions": [[3.109958, 3.232717, 21.205928], [8.099019, 4.728176, 19.216501], [3.102737, -1.06841, 21.168282], [1.842533, -1.735277, 19.167559], [4.30839, 1.082923, 21.205928], [3.066512, 0.329176, 19.167559], [5.570951, 3.195693, 21.205928], [4.329766, 2.503778, 19.193029], [5.565366, -1.063092, 21.180393], [5.607125, 4.547676, 19.216501], [6.792076, 1.072266, 21.168282], [5.461155, 0.375604, 19.216501], [8.036886, 3.227232, 21.168282], [6.844653, 2.497068, 19.167559], [0.62075, 0.366037, 1.018913], [8.038783, 4.641519, 23.182431], [1.853599, 2.504658, 1.017459], [1.856845, -1.771724, 23.183884], [3.093213, 4.64079, 1.018913], [3.09092, 0.359794, 23.183884], [4.332936, 6.784751, 1.018913], [4.329766, 2.503778, 23.198662], [4.329766, 2.503778, 1.002681], [4.326596, -1.777195, 23.182431], [5.568612, 4.647761, 1.017459], [5.56632, 0.366766, 23.182431], [6.802687, 6.77928, 1.017459], [6.805933, 2.502897, 23.183884], [0.560513, 0.27938, 4.984842], [5.549575, 1.774838, 2.995415], [1.814879, 2.510487, 5.033784], [0.622646, 1.780323, 3.033061], [3.198378, 4.631952, 4.984842], [1.867456, 3.935289, 3.033061], [3.052408, 0.459879, 4.984842], [3.094166, 6.070648, 3.02095], [4.329766, 2.503778, 5.008314], [3.088582, 1.811862, 2.995415], [5.593021, 4.678379, 5.033784], [4.351142, 3.924633, 2.995415], [6.816999, 6.742833, 5.033784], [5.556796, 6.075965, 3.033061], [1.35106, -1.677017, 15.078952], [6.196111, 0.234161, 17.068379], [4.862754, 3.838095, 15.116598], [3.460077, 3.582513, 17.117321], [7.140845, 2.893567, 15.078952], [5.698824, 2.717583, 17.117321], [3.261794, -0.125582, 15.078952], [1.858566, -0.349718, 17.091851], [6.800966, 5.357274, 15.104486], [4.126539, -1.165478, 17.068379], [2.90772, 2.2982, 15.116598], [7.609048, 4.162406, 17.068379], [5.218825, 1.375039, 15.116598], [3.830398, 1.211237, 17.117321], [2.564355, 4.742569, 11.098894], [6.095178, 0.264987, 13.102449], [4.855951, 3.824851, 11.100347], [3.448776, 3.620003, 13.100996], [7.151322, 2.913273, 11.098894], [5.736941, 2.708625, 13.100996], [3.273622, -0.144509, 11.098894], [1.858566, -0.349718, 13.086218], [6.800966, 5.357274, 11.115126], [5.38591, 5.152064, 13.102449], [2.922591, 2.298931, 11.100347], [1.508211, 2.094282, 13.102449], [5.210756, 1.387552, 11.100347], [3.803581, 1.182705, 13.100996], [2.463421, 4.773394, 7.132964], [7.308473, 6.684573, 9.122391], [4.829134, 3.796319, 7.084023], [3.440708, 3.632517, 9.084745], [1.050484, 0.84515, 7.132964], [5.751812, 2.709356, 9.084745], [4.532993, 6.173033, 7.132964], [1.858566, -0.349718, 9.096857], [6.800966, 5.357274, 7.109492], [5.397738, 5.133138, 9.122391], [2.960709, 2.289972, 7.084023], [1.518688, 2.113989, 9.122391], [5.199456, 1.425042, 7.084023], [3.796779, 1.169461, 9.084745]]}, "relaxed_by_dft_angstrom": {"symbols": ["Co", "Co", "Co", "Co", "Co", "Co", "Co", "Co", "Co", "Co", "Co", "Co", "Co", "Co", "Co", "Co", "Co", "Co", "Co", "Co", "Co", "Co", "Co", "Co", "Co", "Co", "Co", "Co", "Co", "Co", "Co", "Co", "Co", "Co", "Co", "Co", "Co", "Co", "Co", "Co", "Co", "Co", "Co", "Co", "Co", "Co", "Co", "Co", "Co", "Co", "Co", "Co", "Co", "Co", "Co", "Co", "Co", "Co", "Co", "Co", "Co", "Co", "Co", "Co", "Co", "Co", "Co", "Co", "Co", "Co", "Co", "Co", "Co", "Co", "Co", "Co", "Co", "Co", "Co", "Co", "Co", "Co", "Co", "Co"], "cell": [[6.178, 2.140122, 0.0], [1.2356, 6.420366, 0.0], [1.2356, -3.56687, 24.167073]], "positions": [[3.113488, 3.237392, 21.178122], [8.104955, 4.732617, 19.207993], [3.109112, -1.064983, 21.14821], [1.845696, -1.74068, 19.164713], [4.302576, 1.083643, 21.178122], [3.06961, 0.334617, 19.164713], [5.573234, 3.190298, 21.178122], [4.329766, 2.503778, 19.206269], [5.565366, -1.063092, 21.175832], [5.608003, 4.540315, 19.207993], [6.791856, 1.065032, 21.14821], [5.454341, 0.378523, 19.207993], [8.030731, 3.231041, 21.14821], [6.838393, 2.497031, 19.164713], [0.619379, 0.366729, 1.002921], [8.040153, 4.640826, 23.198422], [1.853692, 2.502887, 0.995248], [1.855358, -1.77269, 23.206095], [3.093298, 4.639257, 1.002921], [3.0925, 0.358989, 23.206095], [4.334221, 6.785591, 1.002921], [4.329766, 2.503778, 23.218346], [4.329766, 2.503778, 0.982997], [4.325311, -1.778036, 23.198422], [5.567032, 4.648567, 0.995248], [5.566234, 0.368299, 23.198422], [6.804175, 6.780246, 0.995248], [6.805841, 2.504668, 23.206095], [0.554578, 0.274939, 4.99335], [5.546044, 1.770163, 3.023222], [1.821139, 2.510525, 5.03663], [0.628802, 1.776515, 3.053133], [3.205192, 4.629032, 4.99335], [1.867677, 3.942524, 3.053133], [3.051529, 0.467241, 4.99335], [3.094166, 6.070648, 3.025511], [4.329766, 2.503778, 4.995074], [3.086298, 1.817257, 3.023222], [5.589923, 4.672939, 5.03663], [4.356956, 3.923913, 3.023222], [6.813837, 6.748235, 5.03663], [5.55042, 6.072539, 3.053133], [1.356725, -1.678507, 15.106758], [6.203522, 0.234343, 17.076887], [4.869883, 3.839346, 15.13667], [3.459219, 3.588715, 17.120167], [7.136722, 2.889405, 15.106758], [5.704623, 2.715225, 17.120167], [3.260251, -0.119931, 15.106758], [1.858566, -0.349718, 17.078611], [6.800966, 5.357274, 15.109048], [4.122676, -1.15915, 17.076887], [2.903072, 2.303748, 15.13667], [7.6055, 4.155896, 17.076887], [5.216344, 1.368239, 15.13667], [3.825457, 1.207394, 17.120167], [2.563706, 4.741177, 11.114885], [6.095826, 0.266379, 13.086458], [4.854928, 3.8263, 11.122559], [3.44701, 3.619842, 13.078785], [7.15044, 2.914531, 11.114885], [5.737685, 2.710235, 13.078785], [3.275152, -0.144374, 11.114885], [1.858566, -0.349718, 13.066533], [6.800966, 5.357274, 11.13481], [5.384381, 5.15193, 13.086458], [2.921848, 2.29732, 11.122559], [1.509092, 2.093025, 13.086458], [5.212523, 1.387713, 11.122559], [3.804604, 1.181256, 13.078785], [2.45601, 4.773212, 7.124457], [7.302807, 6.686062, 9.094585], [4.834076, 3.800162, 7.081176], [3.443188, 3.639317, 9.064674], [1.054032, 0.851659, 7.124457], [5.756461, 2.703808, 9.064674], [4.536856, 6.166706, 7.124457], [1.858566, -0.349718, 9.092295], [6.800966, 5.357274, 7.122733], [5.399281, 5.127486, 9.094585], [2.95491, 2.292331, 7.081176], [1.52281, 2.118151, 9.094585], [5.200313, 1.418841, 7.081176], [3.78965, 1.168209, 9.064674]]}}, {"cell": "Σ7(0001) twist boundary with one Y", "site": "in place of one Co, 0.4 Å from site 1, with like sites only 2.26 Å apart, 16 neighbours at 2.45–3.12 Å and the next at 3.53, -0.2 µB", "energy_from_the_grain_eV": -0.904, "dft_version": "0.2.0", "k_mesh": [5, 5, 2], "energy_eV": -429773.0912549581, "stress_GPa": [[-4.4559, 0.0085, 0.0272], [0.0085, -4.4515, 0.0052], [0.0272, 0.0052, -6.2818]], "total_site_moment_bohr_magnetons": 156.08, "start_made_by": "relaxation in the learned potential PET-OMat", "start_angstrom": {"symbols": ["Co", "Co", "Co", "Co", "Co", "Co", "Co", "Co", "Co", "Co", "Co", "Co", "Co", "Co", "Co", "Co", "Co", "Co", "Co", "Co", "Co", "Co", "Co", "Co", "Co", "Co", "Co", "Co", "Y", "Co", "Co", "Co", "Co", "Co", "Co", "Co", "Co", "Co", "Co", "Co", "Co", "Co", "Co", "Co", "Co", "Co", "Co", "Co", "Co", "Co", "Co", "Co", "Co", "Co", "Co", "Co", "Co", "Co", "Co", "Co", "Co", "Co", "Co", "Co", "Co", "Co", "Co", "Co", "Co", "Co", "Co", "Co", "Co", "Co", "Co", "Co", "Co", "Co", "Co", "Co", "Co", "Co", "Co", "Co"], "cell": [[6.178, 2.140122, 0.0], [1.2356, 6.420366, 0.0], [1.2356, -3.56687, 24.167073]], "positions": [[3.276506, 3.426428, 21.157029], [8.238623, 4.88842, 19.163211], [3.292192, -0.875799, 21.147789], [2.062608, -1.609997, 19.168875], [4.478383, 1.281601, 21.140055], [3.205238, 0.490375, 19.207977], [5.739157, 3.401969, 21.131147], [4.469196, 2.705635, 19.18496], [5.755712, -0.837002, 21.163303], [5.852634, 4.82146, 19.202313], [6.995667, 1.275268, 21.138881], [5.700613, 0.674184, 19.202313], [8.200407, 3.439081, 21.138881], [6.973512, 2.708339, 19.159971], [0.800404, 0.56895, 0.974038], [8.217905, 4.848038, 23.173229], [2.040693, 2.716618, 0.939512], [2.035507, -1.573949, 23.179448], [3.280116, 4.839172, 0.945731], [3.271448, 0.566337, 23.164912], [4.516683, 6.997376, 0.94206], [4.507797, 2.70927, 23.176921], [4.498295, 2.706169, 0.942039], [4.509809, -1.574837, 23.158693], [5.732331, 4.85126, 0.935841], [5.744676, 0.573039, 23.158693], [6.984703, 6.979725, 0.935841], [6.979682, 2.71015, 23.164649], [0.79584, 0.563816, 5.199404], [5.694247, 1.961895, 2.929728], [2.062196, 2.847894, 4.984603], [0.806504, 2.045596, 2.921993], [3.391298, 4.759773, 4.990268], [2.059771, 4.191852, 2.986652], [3.41017, 0.625636, 4.989708], [3.3208, 6.249287, 2.906479], [4.378508, 2.654717, 4.968519], [3.216747, 1.994861, 2.994387], [5.628728, 4.937627, 4.984043], [4.546159, 4.09046, 2.994387], [6.950886, 6.849442, 4.984043], [5.737798, 6.271823, 2.96582], [1.173791, -1.870242, 15.160543], [5.963135, -0.045244, 17.089251], [4.693217, 3.610869, 15.15281], [3.272121, 3.427958, 17.130766], [6.975653, 2.704218, 15.12887], [5.60972, 2.484993, 17.120821], [3.092002, -0.318557, 15.151056], [1.681115, -0.512755, 17.104737], [6.606788, 5.139345, 15.127809], [3.867472, -1.4419, 17.089251], [2.724464, 2.109581, 15.15281], [7.47274, 4.003907, 17.126486], [5.05851, 1.16308, 15.143323], [3.69372, 1.054465, 17.083586], [2.375441, 4.516604, 11.173065], [5.92453, 0.057616, 13.134131], [4.669769, 3.651807, 11.179286], [3.27121, 3.421593, 13.124559], [6.978893, 2.709637, 11.172463], [5.564621, 2.508283, 13.107298], [3.112658, -0.344729, 11.178898], [1.684406, -0.557092, 13.109825], [6.615885, 5.164899, 11.182591], [5.209358, 4.948754, 13.134131], [2.771301, 2.095297, 11.179286], [1.335922, 1.894057, 13.113518], [5.036077, 1.165143, 11.185119], [3.627578, 0.978458, 13.127911], [2.33886, 4.542854, 7.086697], [7.135574, 6.512058, 9.091385], [4.71233, 3.667502, 7.092361], [3.275456, 3.428555, 9.07898], [0.805324, 0.574767, 7.583345], [5.481189, 2.490272, 9.223194], [4.304881, 6.014136, 7.0851], [1.737474, -0.627303, 9.238707], [6.686404, 5.152833, 7.106849], [5.250979, 4.942044, 9.091385], [2.759468, 2.060929, 7.092361], [1.373434, 1.980541, 9.21546], [5.010356, 1.225883, 7.090764], [3.599119, 0.945865, 9.099119]]}, "relaxed_by_dft_angstrom": {"symbols": ["Co", "Co", "Co", "Co", "Co", "Co", "Co", "Co", "Co", "Co", "Co", "Co", "Co", "Co", "Co", "Co", "Co", "Co", "Co", "Co", "Co", "Co", "Co", "Co", "Co", "Co", "Co", "Co", "Y", "Co", "Co", "Co", "Co", "Co", "Co", "Co", "Co", "Co", "Co", "Co", "Co", "Co", "Co", "Co", "Co", "Co", "Co", "Co", "Co", "Co", "Co", "Co", "Co", "Co", "Co", "Co", "Co", "Co", "Co", "Co", "Co", "Co", "Co", "Co", "Co", "Co", "Co", "Co", "Co", "Co", "Co", "Co", "Co", "Co", "Co", "Co", "Co", "Co", "Co", "Co", "Co", "Co", "Co", "Co"], "cell": [[6.178, 2.140122, 0.0], [1.2356, 6.420366, 0.0], [1.2356, -3.56687, 24.167073]], "positions": [[3.270736, 3.420092, 21.162034], [8.242503, 4.88453, 19.157064], [3.28485, -0.877301, 21.161047], [2.052891, -1.617183, 19.153528], [4.485774, 1.275324, 21.163087], [3.201227, 0.474996, 19.202163], [5.728475, 3.399777, 21.149298], [4.458893, 2.711106, 19.157583], [5.748982, -0.84128, 21.160204], [5.855429, 4.828734, 19.201866], [7.00185, 1.277781, 21.147416], [5.698538, 0.671703, 19.204395], [8.203491, 3.44074, 21.147753], [6.979424, 2.705321, 19.181681], [0.799449, 0.566459, 1.009877], [8.214409, 4.844129, 23.172388], [2.042343, 2.71371, 0.951856], [2.032932, -1.574227, 23.172278], [3.274166, 4.837178, 0.950839], [3.268693, 0.565383, 23.13456], [4.521144, 7.001971, 0.949514], [4.507148, 2.708486, 23.172398], [4.496495, 2.708446, 0.951335], [4.507409, -1.575251, 23.134498], [5.722104, 4.851555, 0.949638], [5.742515, 0.567525, 23.13443], [6.983474, 6.966596, 0.949913], [6.977626, 2.705688, 23.153198], [0.805908, 0.573518, 5.185075], [5.672691, 1.95802, 2.891234], [2.058931, 2.855011, 5.005412], [0.804354, 2.075123, 2.891299], [3.388695, 4.76249, 5.002401], [2.070731, 4.215403, 2.986915], [3.411876, 0.611157, 4.990875], [3.339022, 6.23045, 2.890622], [4.377454, 2.656563, 5.000938], [3.182908, 1.981503, 2.991021], [5.643419, 4.947522, 4.987376], [4.561517, 4.064631, 2.988853], [6.950531, 6.854768, 4.983897], [5.742739, 6.274623, 2.953066], [1.173191, -1.859124, 15.145522], [5.955231, -0.047759, 17.088018], [4.692347, 3.6058, 15.147538], [3.275951, 3.422779, 17.109242], [6.981221, 2.71099, 15.120365], [5.614597, 2.495837, 17.132102], [3.098935, -0.319437, 15.130356], [1.674451, -0.504094, 17.128173], [6.605876, 5.143789, 15.132926], [3.871021, -1.438918, 17.085468], [2.723959, 2.105226, 15.147073], [7.47738, 4.001488, 17.128262], [5.063878, 1.168582, 15.132844], [3.707385, 1.059492, 17.088018], [2.370847, 4.515317, 11.16439], [5.924369, 0.058633, 13.146613], [4.671975, 3.659048, 11.163705], [3.274972, 3.423761, 13.138243], [6.980908, 2.710116, 11.156847], [5.561656, 2.511944, 13.109555], [3.107783, -0.32743, 11.176576], [1.684763, -0.560018, 13.10947], [6.606246, 5.154735, 11.175905], [5.21324, 4.951521, 13.146487], [2.779646, 2.095184, 11.163322], [1.341717, 1.898804, 13.109232], [5.051253, 1.162972, 11.175594], [3.628638, 0.981421, 13.146456], [2.344192, 4.545506, 7.085209], [7.13736, 6.529928, 9.100279], [4.71148, 3.660695, 7.090019], [3.272695, 3.422226, 9.060782], [0.800505, 0.563363, 7.631898], [5.456818, 2.49353, 9.246086], [4.303892, 6.012529, 7.084353], [1.750618, -0.64156, 9.24589], [6.690212, 5.157151, 7.085875], [5.267397, 4.94328, 9.101977], [2.760462, 2.053234, 7.092824], [1.375409, 1.993642, 9.245943], [5.001551, 1.231831, 7.081941], [3.593319, 0.934152, 9.102053]]}}], "run_times": ["r²SCAN lattice constants in the DFT code (2 atoms): 114 s on 16 vCPUs (AMD EPYC).", "r²SCAN equation of state in the DFT code (2 atoms): 35 s on 16 vCPUs (AMD EPYC).", "vibrations with the learned potential PET-OMat (96 atoms): 72 s on 16 vCPUs (AMD EPYC).", "search for sites, and vibrations, with the learned potential PET-OMat, 4 runs (80 to 96 atoms): 58 to 216 s each on 16 vCPUs (AMD EPYC).", "r²SCAN relaxation, 11 runs (80 to 96 atoms): 153 to 4,766 s each on 60 vCPUs (AMD EPYC).", "search for the boundary's structure with the learned potential PET-OMat, 3 runs (80 to 96 atoms): 78 to 117 s each on 16 vCPUs (Intel Xeon).", "r²SCAN relaxation (84 atoms): 2,105 s on 16 vCPUs (Intel Xeon)."]}